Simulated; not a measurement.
{"series": "XPS shifts: added H atoms in amorphous Ga–Zn oxide (Ga:Zn = 1:5)", "what_changes": "the site", "about": "These values are gathered from the members' own records, and the series may have further members that aren't given here. A pair of members is compared in the methods that have both. The methods disagree on it if two put it in opposite orders, each by more than any stated margin, and it's otherwise too close to tell if one is within that margin. Signs are counted likewise. A percentage is null where the mean size is within the margin. Agreement between methods doesn't show that they're right.", "quantities": [{"quantity": "the change from the perfect film in the mean initial-state shift of the O within 4 Å of the defect at charge −1, in eV", "methods_and_checks": ["Plane-wave PAW DFT in VASP 6.6.1, with the potentials In_d, Ga_d_GW, Zn, O and H, at 450 eV, in a periodic amorphous cell of about 72 metal atoms, made self-consistent at the one k-point (¼, ¼, ¼). Each run begins with a rough one in PBEsol, which in a charged cell gives a BRMIX warning, as it starts from neutral atoms. Every run is a single point at a structure that r²SCAN relaxed in our DFT code, in a cell that a learned potential had quenched. A defect's structure is a minimum from a search about one site. It needn't be the lowest there, nor its charge the stable one. Its O are matched to the perfect film's by the least movement, which also names any vacant site, and a distance from the defect is from the nearest of that site and its H. r²SCAN and LAK are meta-GGAs, and HSE06 is a screened hybrid. A shift is a core electron's binding energy, as XPS sees it, less its element's mean in the perfect cell. An initial-state shift has no hole, and is that of the depth of r²SCAN's 1s level, for the metals too. A shift with the hole comes from the cost in total energy of taking an electron from one atom's O 1s, In 3d, Ga 2p or Zn 2p shell and out of the cell, while the valence electrons relax, without spin, and the atoms and the other core electrons are held. That cost less the 1s level's depth is set against its mean over eight O, or two atoms of that metal, drawn at random from the perfect cell, and the difference is added to the initial-state shift. A defect's cell is aligned with the perfect one on the levels of the half of the atoms that lie furthest from the defect. The atoms described are any hydroxyl's O, the nearest metal to any H on metal and, where electrons are trapped, the nearby metal or pair of metals whose spheres gain most s electrons in r²SCAN. Beside an H, those must also match the metals that hold the electrons in our DFT code. If that leaves no O or no metal, the most changed one is added, which is that within 4 Å whose 1s level the defect moves most, up or down. An initial-state shift can have the wrong sign beside a defect: in our first 450 or so defects, r²SCAN's hole added 0.4 to 1.0 eV at a hydroxyl, and took 0.3 to 1.0 eV from a metal with trapped electrons, 0.2 ± 0.1 from a hydride's metal and 0.1 ± 0.2 from an O beside a vacancy. The few drawn atoms leave the zero of the shifts with a hole unsure by about 0.04 eV, or 8% of a shift of 0.5 eV. In five defects' cells, a cutoff of 600 eV or four k-points moved r²SCAN's shifts by at most 0.01 eV, or 2% of their mean size. Between gases, such shifts were within about 5% of those of PySCF with all electrons, though each metal had only two or three gases. No larger cell was tried, and no second code has repeated a film. Against hydroxyls' measured O 1s shifts in eight crystalline hydroxides and oxyhydroxides, r²SCAN's were 14% (0.16 eV) off on average, mostly too small, which passes our bar of 25%. LAK's and HSE06's were 12% off. In amorphous InGaZnO₄, ZnGa₂O₄ and ZnAl₂O₄, seven separations of O 1s from a metal's line, less the same in that metal's own oxide, were 92% (0.23 eV) off in r²SCAN, which misses that bar, though the sources themselves scatter by 0.1 to 0.3 eV. The shifts of metal–metal bonds in GaSe and InSe had the right sign and were 33% too small, but are too few for a test. No shift at a vacancy or a hydride was checked."], "members": [{"member": "cell 1, site 107", "note": "Its form leaves a lasting rearrangement of the film. Its form is of a sort that usually isn't the lowest at this charge."}, {"member": "cell 1, site 130", "note": "Its form leaves a lasting rearrangement of the film. Its form is of a sort that usually isn't the lowest at this charge.", "r²SCAN": -0.08}, {"member": "cell 1, site 76", "note": "Its form is of a sort that usually isn't the lowest at this charge.", "r²SCAN": -0.2}, {"member": "cell 1, site 86", "note": "Its form is of a sort that usually isn't the lowest at this charge."}, {"member": "cell 2, site 108", "note": "Its form is of a sort that usually isn't the lowest at this charge."}, {"member": "cell 2, site 142", "note": "Its form is of a sort that usually isn't the lowest at this charge.", "r²SCAN": -0.06}, {"member": "cell 2, site 72", "note": "Its form leaves a lasting rearrangement of the film. Its form is of a sort that usually isn't the lowest at this charge.", "r²SCAN": -0.06}, {"member": "cell 2, site 83", "note": "Its form is of a sort that usually isn't the lowest at this charge.", "r²SCAN": -0.24}, {"member": "cell 3, site 119", "note": "Its form is of a sort that usually isn't the lowest at this charge.", "r²SCAN": -0.07}, {"member": "cell 3, site 146", "note": "Its form is of a sort that usually isn't the lowest at this charge.", "r²SCAN": -0.18}, {"member": "cell 3, site 90", "note": "Its form is of a sort that usually isn't the lowest at this charge.", "r²SCAN": -0.2}, {"member": "cell 4, site 130", "note": "Its form is of a sort that usually isn't the lowest at this charge.", "r²SCAN": 0.07}, {"member": "cell 4, site 141", "note": "Its form leaves a lasting rearrangement of the film. Its form is of a sort that usually isn't the lowest at this charge.", "r²SCAN": 0.01}, {"member": "cell 4, site 143", "note": "Its form leaves a lasting rearrangement of the film. Its form is of a sort that usually isn't the lowest at this charge.", "r²SCAN": -0.06}, {"member": "cell 4, site 96", "note": "Its form is of a sort that usually isn't the lowest at this charge."}, {"member": "cell 5, site 116", "note": "Its form is of a sort that usually isn't the lowest at this charge.", "r²SCAN": -0.09}, {"member": "cell 5, site 117", "note": "Its form is of a sort that usually isn't the lowest at this charge.", "r²SCAN": -0.18}, {"member": "cell 5, site 128", "note": "Its form leaves a lasting rearrangement of the film. Its form is of a sort that usually isn't the lowest at this charge."}, {"member": "cell 5, site 81", "note": "Its form is of a sort that usually isn't the lowest at this charge."}, {"member": "cell 6, site 100", "note": "Its form is of a sort that usually isn't the lowest at this charge.", "r²SCAN": -0.3}, {"member": "cell 6, site 113", "note": "Its form leaves a lasting rearrangement of the film. Its form is of a sort that usually isn't the lowest at this charge.", "r²SCAN": -0.05}, {"member": "cell 6, site 72", "note": "Its form leaves a lasting rearrangement of the film. Its form is of a sort that usually isn't the lowest at this charge."}, {"member": "cell 6, site 91", "note": "Its form is of a sort that usually isn't the lowest at this charge.", "r²SCAN": -0.17}, {"member": "cell 7, site 113", "note": "Its form is of a sort that usually isn't the lowest at this charge.", "r²SCAN": -0.01}, {"member": "cell 7, site 124", "note": "Its form leaves a lasting rearrangement of the film. Its form is of a sort that usually isn't the lowest at this charge.", "r²SCAN": 0.09}, {"member": "cell 7, site 131", "note": "Its form is of a sort that usually isn't the lowest at this charge.", "r²SCAN": -0.2}, {"member": "cell 7, site 147", "note": "Its form leaves a lasting rearrangement of the film. Its form is of a sort that usually isn't the lowest at this charge."}]}, {"quantity": "the change from the perfect film in the number of the cell's O with an initial-state shift of over +0.8 eV at charge −1", "methods_and_checks": ["Plane-wave PAW DFT in VASP 6.6.1, with the potentials In_d, Ga_d_GW, Zn, O and H, at 450 eV, in a periodic amorphous cell of about 72 metal atoms, made self-consistent at the one k-point (¼, ¼, ¼). Each run begins with a rough one in PBEsol, which in a charged cell gives a BRMIX warning, as it starts from neutral atoms. Every run is a single point at a structure that r²SCAN relaxed in our DFT code, in a cell that a learned potential had quenched. A defect's structure is a minimum from a search about one site. It needn't be the lowest there, nor its charge the stable one. Its O are matched to the perfect film's by the least movement, which also names any vacant site, and a distance from the defect is from the nearest of that site and its H. r²SCAN and LAK are meta-GGAs, and HSE06 is a screened hybrid. A shift is a core electron's binding energy, as XPS sees it, less its element's mean in the perfect cell. An initial-state shift has no hole, and is that of the depth of r²SCAN's 1s level, for the metals too. A shift with the hole comes from the cost in total energy of taking an electron from one atom's O 1s, In 3d, Ga 2p or Zn 2p shell and out of the cell, while the valence electrons relax, without spin, and the atoms and the other core electrons are held. That cost less the 1s level's depth is set against its mean over eight O, or two atoms of that metal, drawn at random from the perfect cell, and the difference is added to the initial-state shift. A defect's cell is aligned with the perfect one on the levels of the half of the atoms that lie furthest from the defect. The atoms described are any hydroxyl's O, the nearest metal to any H on metal and, where electrons are trapped, the nearby metal or pair of metals whose spheres gain most s electrons in r²SCAN. Beside an H, those must also match the metals that hold the electrons in our DFT code. If that leaves no O or no metal, the most changed one is added, which is that within 4 Å whose 1s level the defect moves most, up or down. An initial-state shift can have the wrong sign beside a defect: in our first 450 or so defects, r²SCAN's hole added 0.4 to 1.0 eV at a hydroxyl, and took 0.3 to 1.0 eV from a metal with trapped electrons, 0.2 ± 0.1 from a hydride's metal and 0.1 ± 0.2 from an O beside a vacancy. The few drawn atoms leave the zero of the shifts with a hole unsure by about 0.04 eV, or 8% of a shift of 0.5 eV. In five defects' cells, a cutoff of 600 eV or four k-points moved r²SCAN's shifts by at most 0.01 eV, or 2% of their mean size. Between gases, such shifts were within about 5% of those of PySCF with all electrons, though each metal had only two or three gases. No larger cell was tried, and no second code has repeated a film. Against hydroxyls' measured O 1s shifts in eight crystalline hydroxides and oxyhydroxides, r²SCAN's were 14% (0.16 eV) off on average, mostly too small, which passes our bar of 25%. LAK's and HSE06's were 12% off. In amorphous InGaZnO₄, ZnGa₂O₄ and ZnAl₂O₄, seven separations of O 1s from a metal's line, less the same in that metal's own oxide, were 92% (0.23 eV) off in r²SCAN, which misses that bar, though the sources themselves scatter by 0.1 to 0.3 eV. The shifts of metal–metal bonds in GaSe and InSe had the right sign and were 33% too small, but are too few for a test. No shift at a vacancy or a hydride was checked."], "members": [{"member": "cell 1, site 107", "note": "Its form leaves a lasting rearrangement of the film. Its form is of a sort that usually isn't the lowest at this charge.", "r²SCAN": 0.0}, {"member": "cell 1, site 130", "note": "Its form leaves a lasting rearrangement of the film. Its form is of a sort that usually isn't the lowest at this charge.", "r²SCAN": -1.0}, {"member": "cell 1, site 76", "note": "Its form is of a sort that usually isn't the lowest at this charge.", "r²SCAN": 1.0}, {"member": "cell 1, site 86", "note": "Its form is of a sort that usually isn't the lowest at this charge.", "r²SCAN": 0.0}, {"member": "cell 2, site 108", "note": "Its form is of a sort that usually isn't the lowest at this charge.", "r²SCAN": 0.0}, {"member": "cell 2, site 142", "note": "Its form is of a sort that usually isn't the lowest at this charge.", "r²SCAN": 0.0}, {"member": "cell 2, site 72", "note": "Its form leaves a lasting rearrangement of the film. Its form is of a sort that usually isn't the lowest at this charge.", "r²SCAN": 0.0}, {"member": "cell 2, site 83", "note": "Its form is of a sort that usually isn't the lowest at this charge.", "r²SCAN": 0.0}, {"member": "cell 3, site 119", "note": "Its form is of a sort that usually isn't the lowest at this charge.", "r²SCAN": 0.0}, {"member": "cell 3, site 146", "note": "Its form is of a sort that usually isn't the lowest at this charge.", "r²SCAN": 0.0}, {"member": "cell 3, site 90", "note": "Its form is of a sort that usually isn't the lowest at this charge.", "r²SCAN": 0.0}, {"member": "cell 4, site 130", "note": "Its form is of a sort that usually isn't the lowest at this charge.", "r²SCAN": 0.0}, {"member": "cell 4, site 141", "note": "Its form leaves a lasting rearrangement of the film. Its form is of a sort that usually isn't the lowest at this charge.", "r²SCAN": -1.0}, {"member": "cell 4, site 143", "note": "Its form leaves a lasting rearrangement of the film. Its form is of a sort that usually isn't the lowest at this charge.", "r²SCAN": -1.0}, {"member": "cell 4, site 96", "note": "Its form is of a sort that usually isn't the lowest at this charge.", "r²SCAN": 0.0}, {"member": "cell 5, site 116", "note": "Its form is of a sort that usually isn't the lowest at this charge.", "r²SCAN": -1.0}, {"member": "cell 5, site 117", "note": "Its form is of a sort that usually isn't the lowest at this charge.", "r²SCAN": -1.0}, {"member": "cell 5, site 128", "note": "Its form leaves a lasting rearrangement of the film. Its form is of a sort that usually isn't the lowest at this charge.", "r²SCAN": 0.0}, {"member": "cell 5, site 81", "note": "Its form is of a sort that usually isn't the lowest at this charge.", "r²SCAN": 0.0}, {"member": "cell 6, site 100", "note": "Its form is of a sort that usually isn't the lowest at this charge.", "r²SCAN": 0.0}, {"member": "cell 6, site 113", "note": "Its form leaves a lasting rearrangement of the film. Its form is of a sort that usually isn't the lowest at this charge.", "r²SCAN": 0.0}, {"member": "cell 6, site 72", "note": "Its form leaves a lasting rearrangement of the film. Its form is of a sort that usually isn't the lowest at this charge.", "r²SCAN": 0.0}, {"member": "cell 6, site 91", "note": "Its form is of a sort that usually isn't the lowest at this charge.", "r²SCAN": -1.0}, {"member": "cell 7, site 113", "note": "Its form is of a sort that usually isn't the lowest at this charge.", "r²SCAN": 0.0}, {"member": "cell 7, site 124", "note": "Its form leaves a lasting rearrangement of the film. Its form is of a sort that usually isn't the lowest at this charge.", "r²SCAN": 0.0}, {"member": "cell 7, site 131", "note": "Its form is of a sort that usually isn't the lowest at this charge.", "r²SCAN": 0.0}, {"member": "cell 7, site 147", "note": "Its form leaves a lasting rearrangement of the film. Its form is of a sort that usually isn't the lowest at this charge.", "r²SCAN": 1.0}]}, {"quantity": "the change from the perfect film in the mean initial-state shift of the O other than a hydroxyl's within 4 Å of the defect at charge −1 (with two electrons trapped on metals), in eV", "methods_and_checks": ["Plane-wave PAW DFT in VASP 6.6.1, with the potentials In_d, Ga_d_GW, Zn, O and H, at 450 eV, in a periodic amorphous cell of about 72 metal atoms, made self-consistent at the one k-point (¼, ¼, ¼). Each run begins with a rough one in PBEsol, which in a charged cell gives a BRMIX warning, as it starts from neutral atoms. Every run is a single point at a structure that r²SCAN relaxed in our DFT code, in a cell that a learned potential had quenched. A defect's structure is a minimum from a search about one site. It needn't be the lowest there, nor its charge the stable one. Its O are matched to the perfect film's by the least movement, which also names any vacant site, and a distance from the defect is from the nearest of that site and its H. r²SCAN and LAK are meta-GGAs, and HSE06 is a screened hybrid. A shift is a core electron's binding energy, as XPS sees it, less its element's mean in the perfect cell. An initial-state shift has no hole, and is that of the depth of r²SCAN's 1s level, for the metals too. A shift with the hole comes from the cost in total energy of taking an electron from one atom's O 1s, In 3d, Ga 2p or Zn 2p shell and out of the cell, while the valence electrons relax, without spin, and the atoms and the other core electrons are held. That cost less the 1s level's depth is set against its mean over eight O, or two atoms of that metal, drawn at random from the perfect cell, and the difference is added to the initial-state shift. A defect's cell is aligned with the perfect one on the levels of the half of the atoms that lie furthest from the defect. The atoms described are any hydroxyl's O, the nearest metal to any H on metal and, where electrons are trapped, the nearby metal or pair of metals whose spheres gain most s electrons in r²SCAN. Beside an H, those must also match the metals that hold the electrons in our DFT code. If that leaves no O or no metal, the most changed one is added, which is that within 4 Å whose 1s level the defect moves most, up or down. An initial-state shift can have the wrong sign beside a defect: in our first 450 or so defects, r²SCAN's hole added 0.4 to 1.0 eV at a hydroxyl, and took 0.3 to 1.0 eV from a metal with trapped electrons, 0.2 ± 0.1 from a hydride's metal and 0.1 ± 0.2 from an O beside a vacancy. The few drawn atoms leave the zero of the shifts with a hole unsure by about 0.04 eV, or 8% of a shift of 0.5 eV. In five defects' cells, a cutoff of 600 eV or four k-points moved r²SCAN's shifts by at most 0.01 eV, or 2% of their mean size. Between gases, such shifts were within about 5% of those of PySCF with all electrons, though each metal had only two or three gases. No larger cell was tried, and no second code has repeated a film. Against hydroxyls' measured O 1s shifts in eight crystalline hydroxides and oxyhydroxides, r²SCAN's were 14% (0.16 eV) off on average, mostly too small, which passes our bar of 25%. LAK's and HSE06's were 12% off. In amorphous InGaZnO₄, ZnGa₂O₄ and ZnAl₂O₄, seven separations of O 1s from a metal's line, less the same in that metal's own oxide, were 92% (0.23 eV) off in r²SCAN, which misses that bar, though the sources themselves scatter by 0.1 to 0.3 eV. The shifts of metal–metal bonds in GaSe and InSe had the right sign and were 33% too small, but are too few for a test. No shift at a vacancy or a hydride was checked."], "members": [{"member": "cell 1, site 107", "note": "Its form leaves a lasting rearrangement of the film. Its form is of a sort that in HSE06 is almost never as stable as charge +1, except in Ga-rich films with no In."}, {"member": "cell 1, site 130", "note": "Its form leaves a lasting rearrangement of the film. Its form lies over another that a wider search found at its site. Its form is of a sort that in HSE06 is almost never as stable as charge +1, except in Ga-rich films with no In.", "r²SCAN": -0.19}, {"member": "cell 1, site 76", "note": "Its form is shallow in r²SCAN, and may ionise in a larger cell. Its form leaves a lasting rearrangement of the film. Its form lies over another that a wider search found at its site. Its form is of a sort that in HSE06 is almost never as stable as charge +1, except in Ga-rich films with no In."}, {"member": "cell 1, site 86", "note": "Its form is of a sort that in HSE06 is almost never as stable as charge +1, except in Ga-rich films with no In.", "r²SCAN": 0.08}, {"member": "cell 2, site 108", "note": "Its form leaves a lasting rearrangement of the film. Its form is of a sort that in HSE06 is almost never as stable as charge +1, except in Ga-rich films with no In.", "r²SCAN": 0.02}, {"member": "cell 2, site 142", "note": "Its form is shallow in r²SCAN, and may ionise in a larger cell. Its form leaves a lasting rearrangement of the film. Its form is of a sort that in HSE06 is almost never as stable as charge +1, except in Ga-rich films with no In.", "r²SCAN": -0.1}, {"member": "cell 2, site 72", "note": "Its form is shallow in r²SCAN, and may ionise in a larger cell. Its form leaves a lasting rearrangement of the film. Its form lies over another that a wider search found at its site. Its form is of a sort that in HSE06 is almost never as stable as charge +1, except in Ga-rich films with no In.", "r²SCAN": -0.01}, {"member": "cell 2, site 83", "note": "Its form is shallow in r²SCAN, and may ionise in a larger cell. Its form lies over another that a wider search found at its site. Its form is of a sort that in HSE06 is almost never as stable as charge +1, except in Ga-rich films with no In.", "r²SCAN": 0.1}, {"member": "cell 3, site 119", "note": "Its form is shallow in r²SCAN, and may ionise in a larger cell. Its form is of a sort that in HSE06 is almost never as stable as charge +1, except in Ga-rich films with no In.", "r²SCAN": -0.02}, {"member": "cell 3, site 146", "note": "Its form is shallow in r²SCAN, and may ionise in a larger cell. Its form is of a sort that in HSE06 is almost never as stable as charge +1, except in Ga-rich films with no In.", "r²SCAN": 0.0}, {"member": "cell 3, site 84", "note": "Its form leaves a lasting rearrangement of the film. Its form is of a sort that in HSE06 is almost never as stable as charge +1, except in Ga-rich films with no In.", "r²SCAN": -0.09}, {"member": "cell 3, site 90", "note": "Its form is shallow in r²SCAN, and may ionise in a larger cell. Its form leaves a lasting rearrangement of the film. Its form is of a sort that in HSE06 is almost never as stable as charge +1, except in Ga-rich films with no In."}, {"member": "cell 4, site 130", "note": "Its form leaves a lasting rearrangement of the film. Its form is of a sort that in HSE06 is almost never as stable as charge +1, except in Ga-rich films with no In.", "r²SCAN": -0.07}, {"member": "cell 4, site 141", "note": "Its form leaves a lasting rearrangement of the film. Its form is of a sort that in HSE06 is almost never as stable as charge +1, except in Ga-rich films with no In.", "r²SCAN": -0.08}, {"member": "cell 4, site 143", "note": "Its form is shallow in r²SCAN, and may ionise in a larger cell. Its form leaves a lasting rearrangement of the film. Its form is of a sort that in HSE06 is almost never as stable as charge +1, except in Ga-rich films with no In.", "r²SCAN": -0.09}, {"member": "cell 4, site 96", "note": "Its form leaves a lasting rearrangement of the film. Its form is of a sort that in HSE06 is almost never as stable as charge +1, except in Ga-rich films with no In."}, {"member": "cell 5, site 116", "note": "Its form is shallow in r²SCAN, and may ionise in a larger cell. Its form lies over another that a wider search found at its site. Its form is of a sort that in HSE06 is almost never as stable as charge +1, except in Ga-rich films with no In.", "r²SCAN": -0.07}, {"note": "Its form is shallow in r²SCAN, and may ionise in a larger cell. Its form leaves a lasting rearrangement of the film. Its form is of a sort that in HSE06 is almost never as stable as charge +1, except in Ga-rich films with no In."}, {"member": "cell 5, site 117", "note": "Its form leaves a lasting rearrangement of the film. Its form is of a sort that in HSE06 is almost never as stable as charge +1, except in Ga-rich films with no In.", "r²SCAN": -0.04}, {"member": "cell 5, site 128", "note": "Its form leaves a lasting rearrangement of the film. Its form is of a sort that in HSE06 is almost never as stable as charge +1, except in Ga-rich films with no In.", "r²SCAN": 0.09}, {"member": "cell 5, site 81", "note": "Its form is shallow in r²SCAN, and may ionise in a larger cell. Its form is of a sort that in HSE06 is almost never as stable as charge +1, except in Ga-rich films with no In.", "r²SCAN": -0.06}, {"member": "cell 6, site 100", "note": "Its form leaves a lasting rearrangement of the film. Its form is of a sort that in HSE06 is almost never as stable as charge +1, except in Ga-rich films with no In.", "r²SCAN": -0.05}, {"member": "cell 6, site 113", "note": "Its form is shallow in r²SCAN, and may ionise in a larger cell. Its form is of a sort that in HSE06 is almost never as stable as charge +1, except in Ga-rich films with no In."}, {"member": "cell 6, site 72", "note": "Its form lies over another that a wider search found at its site. Its form is of a sort that in HSE06 is almost never as stable as charge +1, except in Ga-rich films with no In.", "r²SCAN": -0.07}, {"member": "cell 6, site 72, from a search of the whole cell", "note": "Its form leaves a lasting rearrangement of the film. Its form is of a sort that in HSE06 is almost never as stable as charge +1, except in Ga-rich films with no In."}, {"member": "cell 6, site 91", "note": "Its form leaves a lasting rearrangement of the film. Its form is of a sort that in HSE06 is almost never as stable as charge +1, except in Ga-rich films with no In.", "r²SCAN": 0.04}, {"member": "cell 7, site 113", "note": "Its form leaves a lasting rearrangement of the film. Its form is of a sort that in HSE06 is almost never as stable as charge +1, except in Ga-rich films with no In."}, {"member": "cell 7, site 124", "note": "Its form is shallow in r²SCAN, and may ionise in a larger cell. Its form leaves a lasting rearrangement of the film. Its form is of a sort that in HSE06 is almost never as stable as charge +1, except in Ga-rich films with no In.", "r²SCAN": 0.04}, {"member": "cell 7, site 131", "note": "Its form is of a sort that in HSE06 is almost never as stable as charge +1, except in Ga-rich films with no In.", "r²SCAN": -0.1}, {"member": "cell 7, site 147", "note": "Its form is shallow in r²SCAN, and may ionise in a larger cell. Its form leaves a lasting rearrangement of the film. Its form is of a sort that in HSE06 is almost never as stable as charge +1, except in Ga-rich films with no In.", "r²SCAN": -0.08}]}, {"quantity": "the change from the perfect film in the number of the cell's O other than a hydroxyl's with an initial-state shift of over +0.8 eV at charge −1 (with two electrons trapped on metals)", "methods_and_checks": ["Plane-wave PAW DFT in VASP 6.6.1, with the potentials In_d, Ga_d_GW, Zn, O and H, at 450 eV, in a periodic amorphous cell of about 72 metal atoms, made self-consistent at the one k-point (¼, ¼, ¼). Each run begins with a rough one in PBEsol, which in a charged cell gives a BRMIX warning, as it starts from neutral atoms. Every run is a single point at a structure that r²SCAN relaxed in our DFT code, in a cell that a learned potential had quenched. A defect's structure is a minimum from a search about one site. It needn't be the lowest there, nor its charge the stable one. Its O are matched to the perfect film's by the least movement, which also names any vacant site, and a distance from the defect is from the nearest of that site and its H. r²SCAN and LAK are meta-GGAs, and HSE06 is a screened hybrid. A shift is a core electron's binding energy, as XPS sees it, less its element's mean in the perfect cell. An initial-state shift has no hole, and is that of the depth of r²SCAN's 1s level, for the metals too. A shift with the hole comes from the cost in total energy of taking an electron from one atom's O 1s, In 3d, Ga 2p or Zn 2p shell and out of the cell, while the valence electrons relax, without spin, and the atoms and the other core electrons are held. That cost less the 1s level's depth is set against its mean over eight O, or two atoms of that metal, drawn at random from the perfect cell, and the difference is added to the initial-state shift. A defect's cell is aligned with the perfect one on the levels of the half of the atoms that lie furthest from the defect. The atoms described are any hydroxyl's O, the nearest metal to any H on metal and, where electrons are trapped, the nearby metal or pair of metals whose spheres gain most s electrons in r²SCAN. Beside an H, those must also match the metals that hold the electrons in our DFT code. If that leaves no O or no metal, the most changed one is added, which is that within 4 Å whose 1s level the defect moves most, up or down. An initial-state shift can have the wrong sign beside a defect: in our first 450 or so defects, r²SCAN's hole added 0.4 to 1.0 eV at a hydroxyl, and took 0.3 to 1.0 eV from a metal with trapped electrons, 0.2 ± 0.1 from a hydride's metal and 0.1 ± 0.2 from an O beside a vacancy. The few drawn atoms leave the zero of the shifts with a hole unsure by about 0.04 eV, or 8% of a shift of 0.5 eV. In five defects' cells, a cutoff of 600 eV or four k-points moved r²SCAN's shifts by at most 0.01 eV, or 2% of their mean size. Between gases, such shifts were within about 5% of those of PySCF with all electrons, though each metal had only two or three gases. No larger cell was tried, and no second code has repeated a film. Against hydroxyls' measured O 1s shifts in eight crystalline hydroxides and oxyhydroxides, r²SCAN's were 14% (0.16 eV) off on average, mostly too small, which passes our bar of 25%. LAK's and HSE06's were 12% off. In amorphous InGaZnO₄, ZnGa₂O₄ and ZnAl₂O₄, seven separations of O 1s from a metal's line, less the same in that metal's own oxide, were 92% (0.23 eV) off in r²SCAN, which misses that bar, though the sources themselves scatter by 0.1 to 0.3 eV. The shifts of metal–metal bonds in GaSe and InSe had the right sign and were 33% too small, but are too few for a test. No shift at a vacancy or a hydride was checked."], "members": [{"member": "cell 1, site 107", "note": "Its form leaves a lasting rearrangement of the film. Its form is of a sort that in HSE06 is almost never as stable as charge +1, except in Ga-rich films with no In.", "r²SCAN": 0.0}, {"member": "cell 1, site 130", "note": "Its form leaves a lasting rearrangement of the film. Its form lies over another that a wider search found at its site. Its form is of a sort that in HSE06 is almost never as stable as charge +1, except in Ga-rich films with no In.", "r²SCAN": -1.0}, {"member": "cell 1, site 76", "note": "Its form is shallow in r²SCAN, and may ionise in a larger cell. Its form leaves a lasting rearrangement of the film. Its form lies over another that a wider search found at its site. Its form is of a sort that in HSE06 is almost never as stable as charge +1, except in Ga-rich films with no In.", "r²SCAN": 1.0}, {"member": "cell 1, site 86", "note": "Its form is of a sort that in HSE06 is almost never as stable as charge +1, except in Ga-rich films with no In.", "r²SCAN": -1.0}, {"member": "cell 2, site 108", "note": "Its form leaves a lasting rearrangement of the film. Its form is of a sort that in HSE06 is almost never as stable as charge +1, except in Ga-rich films with no In.", "r²SCAN": 0.0}, {"member": "cell 2, site 142", "note": "Its form is shallow in r²SCAN, and may ionise in a larger cell. Its form leaves a lasting rearrangement of the film. Its form is of a sort that in HSE06 is almost never as stable as charge +1, except in Ga-rich films with no In.", "r²SCAN": 0.0}, {"member": "cell 2, site 72", "note": "Its form is shallow in r²SCAN, and may ionise in a larger cell. Its form leaves a lasting rearrangement of the film. Its form lies over another that a wider search found at its site. Its form is of a sort that in HSE06 is almost never as stable as charge +1, except in Ga-rich films with no In.", "r²SCAN": 0.0}, {"member": "cell 2, site 83", "note": "Its form is shallow in r²SCAN, and may ionise in a larger cell. Its form lies over another that a wider search found at its site. Its form is of a sort that in HSE06 is almost never as stable as charge +1, except in Ga-rich films with no In.", "r²SCAN": 1.0}, {"member": "cell 3, site 119", "note": "Its form is shallow in r²SCAN, and may ionise in a larger cell. Its form is of a sort that in HSE06 is almost never as stable as charge +1, except in Ga-rich films with no In.", "r²SCAN": 0.0}, {"member": "cell 3, site 146", "note": "Its form is shallow in r²SCAN, and may ionise in a larger cell. Its form is of a sort that in HSE06 is almost never as stable as charge +1, except in Ga-rich films with no In.", "r²SCAN": 1.0}, {"member": "cell 3, site 84", "note": "Its form leaves a lasting rearrangement of the film. Its form is of a sort that in HSE06 is almost never as stable as charge +1, except in Ga-rich films with no In.", "r²SCAN": 0.0}, {"member": "cell 3, site 90", "note": "Its form is shallow in r²SCAN, and may ionise in a larger cell. Its form leaves a lasting rearrangement of the film. Its form is of a sort that in HSE06 is almost never as stable as charge +1, except in Ga-rich films with no In.", "r²SCAN": 0.0}, {"member": "cell 4, site 130", "note": "Its form leaves a lasting rearrangement of the film. Its form is of a sort that in HSE06 is almost never as stable as charge +1, except in Ga-rich films with no In.", "r²SCAN": 0.0}, {"member": "cell 4, site 141", "note": "Its form leaves a lasting rearrangement of the film. Its form is of a sort that in HSE06 is almost never as stable as charge +1, except in Ga-rich films with no In.", "r²SCAN": -1.0}, {"member": "cell 4, site 143", "note": "Its form is shallow in r²SCAN, and may ionise in a larger cell. Its form leaves a lasting rearrangement of the film. Its form is of a sort that in HSE06 is almost never as stable as charge +1, except in Ga-rich films with no In.", "r²SCAN": -1.0}, {"member": "cell 4, site 96", "note": "Its form leaves a lasting rearrangement of the film. Its form is of a sort that in HSE06 is almost never as stable as charge +1, except in Ga-rich films with no In.", "r²SCAN": 1.0}, {"member": "cell 5, site 116", "note": "Its form is shallow in r²SCAN, and may ionise in a larger cell. Its form lies over another that a wider search found at its site. Its form is of a sort that in HSE06 is almost never as stable as charge +1, except in Ga-rich films with no In.", "r²SCAN": -1.0}, {"note": "Its form is shallow in r²SCAN, and may ionise in a larger cell. Its form leaves a lasting rearrangement of the film. Its form is of a sort that in HSE06 is almost never as stable as charge +1, except in Ga-rich films with no In.", "r²SCAN": -1.0}, {"member": "cell 5, site 117", "note": "Its form leaves a lasting rearrangement of the film. Its form is of a sort that in HSE06 is almost never as stable as charge +1, except in Ga-rich films with no In.", "r²SCAN": -2.0}, {"member": "cell 5, site 128", "note": "Its form leaves a lasting rearrangement of the film. Its form is of a sort that in HSE06 is almost never as stable as charge +1, except in Ga-rich films with no In.", "r²SCAN": -2.0}, {"member": "cell 5, site 81", "note": "Its form is shallow in r²SCAN, and may ionise in a larger cell. Its form is of a sort that in HSE06 is almost never as stable as charge +1, except in Ga-rich films with no In.", "r²SCAN": 0.0}, {"member": "cell 6, site 100", "note": "Its form leaves a lasting rearrangement of the film. Its form is of a sort that in HSE06 is almost never as stable as charge +1, except in Ga-rich films with no In.", "r²SCAN": 0.0}, {"member": "cell 6, site 113", "note": "Its form is shallow in r²SCAN, and may ionise in a larger cell. Its form is of a sort that in HSE06 is almost never as stable as charge +1, except in Ga-rich films with no In.", "r²SCAN": 0.0}, {"member": "cell 6, site 72", "note": "Its form lies over another that a wider search found at its site. Its form is of a sort that in HSE06 is almost never as stable as charge +1, except in Ga-rich films with no In.", "r²SCAN": -1.0}, {"member": "cell 6, site 72, from a search of the whole cell", "note": "Its form leaves a lasting rearrangement of the film. Its form is of a sort that in HSE06 is almost never as stable as charge +1, except in Ga-rich films with no In.", "r²SCAN": -1.0}, {"member": "cell 6, site 91", "note": "Its form leaves a lasting rearrangement of the film. Its form is of a sort that in HSE06 is almost never as stable as charge +1, except in Ga-rich films with no In.", "r²SCAN": 1.0}, {"member": "cell 7, site 113", "note": "Its form leaves a lasting rearrangement of the film. Its form is of a sort that in HSE06 is almost never as stable as charge +1, except in Ga-rich films with no In.", "r²SCAN": 0.0}, {"member": "cell 7, site 124", "note": "Its form is shallow in r²SCAN, and may ionise in a larger cell. Its form leaves a lasting rearrangement of the film. Its form is of a sort that in HSE06 is almost never as stable as charge +1, except in Ga-rich films with no In.", "r²SCAN": 0.0}, {"member": "cell 7, site 131", "note": "Its form is of a sort that in HSE06 is almost never as stable as charge +1, except in Ga-rich films with no In.", "r²SCAN": 0.0}, {"member": "cell 7, site 147", "note": "Its form is shallow in r²SCAN, and may ionise in a larger cell. Its form leaves a lasting rearrangement of the film. Its form is of a sort that in HSE06 is almost never as stable as charge +1, except in Ga-rich films with no In.", "r²SCAN": 1.0}]}, {"quantity": "the change from the perfect film in the mean initial-state shift of the O other than a hydroxyl's within 4 Å of the defect at charge +1, in eV", "methods_and_checks": ["Plane-wave PAW DFT in VASP 6.6.1, with the potentials In_d, Ga_d_GW, Zn, O and H, at 450 eV, in a periodic amorphous cell of about 72 metal atoms, made self-consistent at the one k-point (¼, ¼, ¼). Each run begins with a rough one in PBEsol, which in a charged cell gives a BRMIX warning, as it starts from neutral atoms. Every run is a single point at a structure that r²SCAN relaxed in our DFT code, in a cell that a learned potential had quenched. A defect's structure is a minimum from a search about one site. It needn't be the lowest there, nor its charge the stable one. Its O are matched to the perfect film's by the least movement, which also names any vacant site, and a distance from the defect is from the nearest of that site and its H. r²SCAN and LAK are meta-GGAs, and HSE06 is a screened hybrid. A shift is a core electron's binding energy, as XPS sees it, less its element's mean in the perfect cell. An initial-state shift has no hole, and is that of the depth of r²SCAN's 1s level, for the metals too. A shift with the hole comes from the cost in total energy of taking an electron from one atom's O 1s, In 3d, Ga 2p or Zn 2p shell and out of the cell, while the valence electrons relax, without spin, and the atoms and the other core electrons are held. That cost less the 1s level's depth is set against its mean over eight O, or two atoms of that metal, drawn at random from the perfect cell, and the difference is added to the initial-state shift. A defect's cell is aligned with the perfect one on the levels of the half of the atoms that lie furthest from the defect. The atoms described are any hydroxyl's O, the nearest metal to any H on metal and, where electrons are trapped, the nearby metal or pair of metals whose spheres gain most s electrons in r²SCAN. Beside an H, those must also match the metals that hold the electrons in our DFT code. If that leaves no O or no metal, the most changed one is added, which is that within 4 Å whose 1s level the defect moves most, up or down. An initial-state shift can have the wrong sign beside a defect: in our first 450 or so defects, r²SCAN's hole added 0.4 to 1.0 eV at a hydroxyl, and took 0.3 to 1.0 eV from a metal with trapped electrons, 0.2 ± 0.1 from a hydride's metal and 0.1 ± 0.2 from an O beside a vacancy. The few drawn atoms leave the zero of the shifts with a hole unsure by about 0.04 eV, or 8% of a shift of 0.5 eV. In five defects' cells, a cutoff of 600 eV or four k-points moved r²SCAN's shifts by at most 0.01 eV, or 2% of their mean size. Between gases, such shifts were within about 5% of those of PySCF with all electrons, though each metal had only two or three gases. No larger cell was tried, and no second code has repeated a film. Against hydroxyls' measured O 1s shifts in eight crystalline hydroxides and oxyhydroxides, r²SCAN's were 14% (0.16 eV) off on average, mostly too small, which passes our bar of 25%. LAK's and HSE06's were 12% off. In amorphous InGaZnO₄, ZnGa₂O₄ and ZnAl₂O₄, seven separations of O 1s from a metal's line, less the same in that metal's own oxide, were 92% (0.23 eV) off in r²SCAN, which misses that bar, though the sources themselves scatter by 0.1 to 0.3 eV. The shifts of metal–metal bonds in GaSe and InSe had the right sign and were 33% too small, but are too few for a test. No shift at a vacancy or a hydride was checked."], "members": [{"member": "cell 1, site 107"}, {"member": "cell 1, site 130", "note": "Its form leaves a lasting rearrangement of the film.", "r²SCAN": -0.06}, {"member": "cell 1, site 76", "note": "Its form leaves a lasting rearrangement of the film.", "r²SCAN": 0.04}, {"member": "cell 1, site 86"}, {"member": "cell 2, site 108"}, {"member": "cell 2, site 142", "note": "Its form leaves a lasting rearrangement of the film.", "r²SCAN": -0.1}, {"member": "cell 2, site 72"}, {"member": "cell 2, site 83", "r²SCAN": 0.17}, {"member": "cell 3, site 119", "note": "Its form leaves a lasting rearrangement of the film.", "r²SCAN": 0.01}, {"member": "cell 3, site 146", "note": "Its form leaves a lasting rearrangement of the film.", "r²SCAN": -0.1}, {"member": "cell 3, site 84"}, {"member": "cell 3, site 90", "note": "Its form leaves a lasting rearrangement of the film.", "r²SCAN": 0.02}, {"member": "cell 4, site 130", "note": "Its form lies over another that a wider search found at its site.", "r²SCAN": 0.06}, {"member": "cell 4, site 141"}, {"member": "cell 4, site 143"}, {"member": "cell 4, site 96", "r²SCAN": 0.08}, {"member": "cell 5, site 116", "r²SCAN": 0.03}, {"member": "cell 5, site 117"}, {"member": "cell 5, site 128"}, {"member": "cell 5, site 81", "r²SCAN": 0.05}, {"member": "cell 6, site 100", "note": "Its form leaves a lasting rearrangement of the film."}, {"member": "cell 6, site 113", "note": "Its form leaves a lasting rearrangement of the film.", "r²SCAN": 0.0}, {"member": "cell 6, site 72", "note": "Its form lies over another that a wider search found at its site.", "r²SCAN": 0.08}, {"member": "cell 6, site 91", "note": "Its form leaves a lasting rearrangement of the film.", "r²SCAN": 0.05}, {"member": "cell 7, site 113", "r²SCAN": 0.1}, {"member": "cell 7, site 124"}, {"member": "cell 7, site 131", "note": "Its form leaves a lasting rearrangement of the film.", "r²SCAN": 0.03}, {"member": "cell 7, site 147"}]}, {"quantity": "the change from the perfect film in the number of the cell's O other than a hydroxyl's with an initial-state shift of over +0.8 eV at charge +1", "methods_and_checks": ["Plane-wave PAW DFT in VASP 6.6.1, with the potentials In_d, Ga_d_GW, Zn, O and H, at 450 eV, in a periodic amorphous cell of about 72 metal atoms, made self-consistent at the one k-point (¼, ¼, ¼). Each run begins with a rough one in PBEsol, which in a charged cell gives a BRMIX warning, as it starts from neutral atoms. Every run is a single point at a structure that r²SCAN relaxed in our DFT code, in a cell that a learned potential had quenched. A defect's structure is a minimum from a search about one site. It needn't be the lowest there, nor its charge the stable one. Its O are matched to the perfect film's by the least movement, which also names any vacant site, and a distance from the defect is from the nearest of that site and its H. r²SCAN and LAK are meta-GGAs, and HSE06 is a screened hybrid. A shift is a core electron's binding energy, as XPS sees it, less its element's mean in the perfect cell. An initial-state shift has no hole, and is that of the depth of r²SCAN's 1s level, for the metals too. A shift with the hole comes from the cost in total energy of taking an electron from one atom's O 1s, In 3d, Ga 2p or Zn 2p shell and out of the cell, while the valence electrons relax, without spin, and the atoms and the other core electrons are held. That cost less the 1s level's depth is set against its mean over eight O, or two atoms of that metal, drawn at random from the perfect cell, and the difference is added to the initial-state shift. A defect's cell is aligned with the perfect one on the levels of the half of the atoms that lie furthest from the defect. The atoms described are any hydroxyl's O, the nearest metal to any H on metal and, where electrons are trapped, the nearby metal or pair of metals whose spheres gain most s electrons in r²SCAN. Beside an H, those must also match the metals that hold the electrons in our DFT code. If that leaves no O or no metal, the most changed one is added, which is that within 4 Å whose 1s level the defect moves most, up or down. An initial-state shift can have the wrong sign beside a defect: in our first 450 or so defects, r²SCAN's hole added 0.4 to 1.0 eV at a hydroxyl, and took 0.3 to 1.0 eV from a metal with trapped electrons, 0.2 ± 0.1 from a hydride's metal and 0.1 ± 0.2 from an O beside a vacancy. The few drawn atoms leave the zero of the shifts with a hole unsure by about 0.04 eV, or 8% of a shift of 0.5 eV. In five defects' cells, a cutoff of 600 eV or four k-points moved r²SCAN's shifts by at most 0.01 eV, or 2% of their mean size. Between gases, such shifts were within about 5% of those of PySCF with all electrons, though each metal had only two or three gases. No larger cell was tried, and no second code has repeated a film. Against hydroxyls' measured O 1s shifts in eight crystalline hydroxides and oxyhydroxides, r²SCAN's were 14% (0.16 eV) off on average, mostly too small, which passes our bar of 25%. LAK's and HSE06's were 12% off. In amorphous InGaZnO₄, ZnGa₂O₄ and ZnAl₂O₄, seven separations of O 1s from a metal's line, less the same in that metal's own oxide, were 92% (0.23 eV) off in r²SCAN, which misses that bar, though the sources themselves scatter by 0.1 to 0.3 eV. The shifts of metal–metal bonds in GaSe and InSe had the right sign and were 33% too small, but are too few for a test. No shift at a vacancy or a hydride was checked."], "members": [{"member": "cell 1, site 107", "r²SCAN": 0.0}, {"member": "cell 1, site 130", "note": "Its form leaves a lasting rearrangement of the film.", "r²SCAN": 1.0}, {"member": "cell 1, site 76", "note": "Its form leaves a lasting rearrangement of the film.", "r²SCAN": 1.0}, {"member": "cell 1, site 86", "r²SCAN": 0.0}, {"member": "cell 2, site 108", "r²SCAN": 0.0}, {"member": "cell 2, site 142", "note": "Its form leaves a lasting rearrangement of the film.", "r²SCAN": 0.0}, {"member": "cell 2, site 72", "r²SCAN": 0.0}, {"member": "cell 2, site 83", "r²SCAN": 1.0}, {"member": "cell 3, site 119", "note": "Its form leaves a lasting rearrangement of the film.", "r²SCAN": 0.0}, {"member": "cell 3, site 146", "note": "Its form leaves a lasting rearrangement of the film.", "r²SCAN": 0.0}, {"member": "cell 3, site 84", "r²SCAN": 1.0}, {"member": "cell 3, site 90", "note": "Its form leaves a lasting rearrangement of the film.", "r²SCAN": 1.0}, {"member": "cell 4, site 130", "note": "Its form lies over another that a wider search found at its site.", "r²SCAN": 0.0}, {"member": "cell 4, site 141", "r²SCAN": 0.0}, {"member": "cell 4, site 143", "r²SCAN": 0.0}, {"member": "cell 4, site 96", "r²SCAN": 0.0}, {"member": "cell 5, site 116", "r²SCAN": 0.0}, {"member": "cell 5, site 117", "r²SCAN": 0.0}, {"member": "cell 5, site 128", "r²SCAN": 0.0}, {"member": "cell 5, site 81", "r²SCAN": 0.0}, {"member": "cell 6, site 100", "note": "Its form leaves a lasting rearrangement of the film.", "r²SCAN": 0.0}, {"member": "cell 6, site 113", "note": "Its form leaves a lasting rearrangement of the film.", "r²SCAN": 0.0}, {"member": "cell 6, site 72", "note": "Its form lies over another that a wider search found at its site.", "r²SCAN": 0.0}, {"member": "cell 6, site 91", "note": "Its form leaves a lasting rearrangement of the film.", "r²SCAN": 1.0}, {"member": "cell 7, site 113", "r²SCAN": 0.0}, {"member": "cell 7, site 124", "r²SCAN": 0.0}, {"member": "cell 7, site 131", "note": "Its form leaves a lasting rearrangement of the film.", "r²SCAN": 0.0}, {"member": "cell 7, site 147", "r²SCAN": 0.0}]}, {"quantity": "the O 1s shift of the most changed O within 4 Å at charge −1, with the hole, in eV", "methods_and_checks": ["Plane-wave PAW DFT in VASP 6.6.1, with the potentials In_d, Ga_d_GW, Zn, O and H, at 450 eV, in a periodic amorphous cell of about 72 metal atoms, made self-consistent at the one k-point (¼, ¼, ¼). Each run begins with a rough one in PBEsol, which in a charged cell gives a BRMIX warning, as it starts from neutral atoms. Every run is a single point at a structure that r²SCAN relaxed in our DFT code, in a cell that a learned potential had quenched. A defect's structure is a minimum from a search about one site. It needn't be the lowest there, nor its charge the stable one. Its O are matched to the perfect film's by the least movement, which also names any vacant site, and a distance from the defect is from the nearest of that site and its H. r²SCAN and LAK are meta-GGAs, and HSE06 is a screened hybrid. A shift is a core electron's binding energy, as XPS sees it, less its element's mean in the perfect cell. An initial-state shift has no hole, and is that of the depth of r²SCAN's 1s level, for the metals too. A shift with the hole comes from the cost in total energy of taking an electron from one atom's O 1s, In 3d, Ga 2p or Zn 2p shell and out of the cell, while the valence electrons relax, without spin, and the atoms and the other core electrons are held. That cost less the 1s level's depth is set against its mean over eight O, or two atoms of that metal, drawn at random from the perfect cell, and the difference is added to the initial-state shift. A defect's cell is aligned with the perfect one on the levels of the half of the atoms that lie furthest from the defect. The atoms described are any hydroxyl's O, the nearest metal to any H on metal and, where electrons are trapped, the nearby metal or pair of metals whose spheres gain most s electrons in r²SCAN. Beside an H, those must also match the metals that hold the electrons in our DFT code. If that leaves no O or no metal, the most changed one is added, which is that within 4 Å whose 1s level the defect moves most, up or down. An initial-state shift can have the wrong sign beside a defect: in our first 450 or so defects, r²SCAN's hole added 0.4 to 1.0 eV at a hydroxyl, and took 0.3 to 1.0 eV from a metal with trapped electrons, 0.2 ± 0.1 from a hydride's metal and 0.1 ± 0.2 from an O beside a vacancy. The few drawn atoms leave the zero of the shifts with a hole unsure by about 0.04 eV, or 8% of a shift of 0.5 eV. In five defects' cells, a cutoff of 600 eV or four k-points moved r²SCAN's shifts by at most 0.01 eV, or 2% of their mean size. Between gases, such shifts were within about 5% of those of PySCF with all electrons, though each metal had only two or three gases. No larger cell was tried, and no second code has repeated a film. Against hydroxyls' measured O 1s shifts in eight crystalline hydroxides and oxyhydroxides, r²SCAN's were 14% (0.16 eV) off on average, mostly too small, which passes our bar of 25%. LAK's and HSE06's were 12% off. In amorphous InGaZnO₄, ZnGa₂O₄ and ZnAl₂O₄, seven separations of O 1s from a metal's line, less the same in that metal's own oxide, were 92% (0.23 eV) off in r²SCAN, which misses that bar, though the sources themselves scatter by 0.1 to 0.3 eV. The shifts of metal–metal bonds in GaSe and InSe had the right sign and were 33% too small, but are too few for a test. No shift at a vacancy or a hydride was checked."], "members": [{"member": "cell 1, site 107, O 108 (Zn3)", "note": "Its form leaves a lasting rearrangement of the film. Its form is of a sort that usually isn't the lowest at this charge.", "r²SCAN": -0.88, "LAK": -0.9, "HSE06": -0.96}, {"note": "Its form leaves a lasting rearrangement of the film. Its form is of a sort that usually isn't the lowest at this charge.", "r²SCAN": 0.73, "HSE06": 0.79}, {"member": "cell 1, site 76, O 132 (Zn3)", "note": "Its form is of a sort that usually isn't the lowest at this charge.", "r²SCAN": -0.94, "LAK": -0.97, "HSE06": -1.02}, {"member": "cell 1, site 86, O 136 (Zn4)", "note": "Its form is of a sort that usually isn't the lowest at this charge.", "r²SCAN": -0.5, "LAK": -0.54, "HSE06": -0.56}, {"note": "Its form is of a sort that usually isn't the lowest at this charge.", "HSE06": -0.56}, {"member": "cell 2, site 142, O 120 (Zn4)", "note": "Its form is of a sort that usually isn't the lowest at this charge.", "r²SCAN": -0.05, "LAK": -0.05, "HSE06": -0.07}, {"member": "cell 2, site 72, O 72 (GaZn3)", "note": "Its form leaves a lasting rearrangement of the film. Its form is of a sort that usually isn't the lowest at this charge.", "r²SCAN": 0.15}, {"member": "cell 2, site 83, O 108 (Zn3)", "note": "Its form is of a sort that usually isn't the lowest at this charge.", "r²SCAN": -0.32, "LAK": -0.3, "HSE06": -0.36}, {"member": "cell 3, site 119, O 115 (Ga2Zn)", "note": "Its form is of a sort that usually isn't the lowest at this charge.", "r²SCAN": 0.09}, {"note": "Its form is of a sort that usually isn't the lowest at this charge.", "r²SCAN": -0.77, "LAK": -0.82, "HSE06": -0.84}, {"member": "cell 3, site 90, O 118 (Zn4)", "note": "Its form is of a sort that usually isn't the lowest at this charge.", "r²SCAN": -0.41, "LAK": -0.45, "HSE06": -0.44}, {"note": "Its form is of a sort that usually isn't the lowest at this charge.", "r²SCAN": 0.15, "HSE06": 0.15}, {"note": "Its form leaves a lasting rearrangement of the film. Its form is of a sort that usually isn't the lowest at this charge.", "r²SCAN": -0.27, "LAK": -0.27, "HSE06": -0.26}, {"member": "cell 4, site 143, O 117 (Zn4)", "note": "Its form leaves a lasting rearrangement of the film. Its form is of a sort that usually isn't the lowest at this charge.", "r²SCAN": 0.03, "LAK": 0.01, "HSE06": 0.01}, {"member": "cell 4, site 96, O 87 (Zn4)", "note": "Its form is of a sort that usually isn't the lowest at this charge.", "r²SCAN": -0.6, "HSE06": -0.62}, {"note": "Its form is of a sort that usually isn't the lowest at this charge.", "LAK": -0.17, "HSE06": -0.17}, {"member": "cell 5, site 117, O 94 (Zn5)", "note": "Its form is of a sort that usually isn't the lowest at this charge.", "r²SCAN": -0.71, "LAK": -0.74}, {"member": "cell 5, site 128, O 128 (Zn4)", "note": "Its form leaves a lasting rearrangement of the film. Its form is of a sort that usually isn't the lowest at this charge.", "r²SCAN": -0.97, "LAK": -1.01, "HSE06": -1.03}, {"note": "Its form is of a sort that usually isn't the lowest at this charge.", "r²SCAN": -1.02, "LAK": -1.03, "HSE06": -1.08}, {"note": "Its form is of a sort that usually isn't the lowest at this charge.", "r²SCAN": -0.32, "LAK": -0.34}, {"note": "Its form leaves a lasting rearrangement of the film. Its form is of a sort that usually isn't the lowest at this charge.", "r²SCAN": 0.19, "LAK": 0.18, "HSE06": 0.18}, {"member": "cell 6, site 72, O 106 (GaZn2)", "note": "Its form leaves a lasting rearrangement of the film. Its form is of a sort that usually isn't the lowest at this charge.", "r²SCAN": -0.56, "LAK": -0.57}, {"member": "cell 6, site 91, O 132 (GaZn3)", "note": "Its form is of a sort that usually isn't the lowest at this charge."}, {"note": "Its form is of a sort that usually isn't the lowest at this charge.", "r²SCAN": -1.03, "LAK": -1.03, "HSE06": -1.07}, {"note": "Its form leaves a lasting rearrangement of the film. Its form is of a sort that usually isn't the lowest at this charge.", "r²SCAN": 0.42, "LAK": 0.44, "HSE06": 0.46}, {"member": "cell 7, site 131, O 90 (GaZn3)", "note": "Its form is of a sort that usually isn't the lowest at this charge.", "r²SCAN": -0.05, "LAK": -0.06, "HSE06": -0.05}, {"note": "Its form leaves a lasting rearrangement of the film. Its form is of a sort that usually isn't the lowest at this charge.", "LAK": -0.59}]}, {"quantity": "the O 1s shift of a hydroxyl's O at charge −1 (with two electrons trapped on metals), with the hole, in eV", "methods_and_checks": ["Plane-wave PAW DFT in VASP 6.6.1, with the potentials In_d, Ga_d_GW, Zn, O and H, at 450 eV, in a periodic amorphous cell of about 72 metal atoms, made self-consistent at the one k-point (¼, ¼, ¼). Each run begins with a rough one in PBEsol, which in a charged cell gives a BRMIX warning, as it starts from neutral atoms. Every run is a single point at a structure that r²SCAN relaxed in our DFT code, in a cell that a learned potential had quenched. A defect's structure is a minimum from a search about one site. It needn't be the lowest there, nor its charge the stable one. Its O are matched to the perfect film's by the least movement, which also names any vacant site, and a distance from the defect is from the nearest of that site and its H. r²SCAN and LAK are meta-GGAs, and HSE06 is a screened hybrid. A shift is a core electron's binding energy, as XPS sees it, less its element's mean in the perfect cell. An initial-state shift has no hole, and is that of the depth of r²SCAN's 1s level, for the metals too. A shift with the hole comes from the cost in total energy of taking an electron from one atom's O 1s, In 3d, Ga 2p or Zn 2p shell and out of the cell, while the valence electrons relax, without spin, and the atoms and the other core electrons are held. That cost less the 1s level's depth is set against its mean over eight O, or two atoms of that metal, drawn at random from the perfect cell, and the difference is added to the initial-state shift. A defect's cell is aligned with the perfect one on the levels of the half of the atoms that lie furthest from the defect. The atoms described are any hydroxyl's O, the nearest metal to any H on metal and, where electrons are trapped, the nearby metal or pair of metals whose spheres gain most s electrons in r²SCAN. Beside an H, those must also match the metals that hold the electrons in our DFT code. If that leaves no O or no metal, the most changed one is added, which is that within 4 Å whose 1s level the defect moves most, up or down. An initial-state shift can have the wrong sign beside a defect: in our first 450 or so defects, r²SCAN's hole added 0.4 to 1.0 eV at a hydroxyl, and took 0.3 to 1.0 eV from a metal with trapped electrons, 0.2 ± 0.1 from a hydride's metal and 0.1 ± 0.2 from an O beside a vacancy. The few drawn atoms leave the zero of the shifts with a hole unsure by about 0.04 eV, or 8% of a shift of 0.5 eV. In five defects' cells, a cutoff of 600 eV or four k-points moved r²SCAN's shifts by at most 0.01 eV, or 2% of their mean size. Between gases, such shifts were within about 5% of those of PySCF with all electrons, though each metal had only two or three gases. No larger cell was tried, and no second code has repeated a film. Against hydroxyls' measured O 1s shifts in eight crystalline hydroxides and oxyhydroxides, r²SCAN's were 14% (0.16 eV) off on average, mostly too small, which passes our bar of 25%. LAK's and HSE06's were 12% off. In amorphous InGaZnO₄, ZnGa₂O₄ and ZnAl₂O₄, seven separations of O 1s from a metal's line, less the same in that metal's own oxide, were 92% (0.23 eV) off in r²SCAN, which misses that bar, though the sources themselves scatter by 0.1 to 0.3 eV. The shifts of metal–metal bonds in GaSe and InSe had the right sign and were 33% too small, but are too few for a test. No shift at a vacancy or a hydride was checked."], "members": [{"member": "cell 1, site 107, O 149 (Zn3)", "note": "Its form leaves a lasting rearrangement of the film. Its form is of a sort that in HSE06 is almost never as stable as charge +1, except in Ga-rich films with no In.", "r²SCAN": 1.31, "LAK": 1.41, "HSE06": 1.31}, {"note": "Its form leaves a lasting rearrangement of the film. Its form lies over another that a wider search found at its site. Its form is of a sort that in HSE06 is almost never as stable as charge +1, except in Ga-rich films with no In.", "r²SCAN": 1.15, "LAK": 1.24, "HSE06": 1.16}, {"member": "cell 1, site 76, O 117 (Zn2)", "note": "Its form is shallow in r²SCAN, and may ionise in a larger cell. Its form leaves a lasting rearrangement of the film. Its form lies over another that a wider search found at its site. Its form is of a sort that in HSE06 is almost never as stable as charge +1, except in Ga-rich films with no In.", "r²SCAN": 0.43, "LAK": 0.53, "HSE06": 0.41}, {"member": "cell 1, site 86, O 128 (Zn3)", "note": "Its form is of a sort that in HSE06 is almost never as stable as charge +1, except in Ga-rich films with no In.", "r²SCAN": 1.95, "LAK": 2.09, "HSE06": 2.02}, {"member": "cell 2, site 108, O 90 (Zn3)", "note": "Its form leaves a lasting rearrangement of the film. Its form is of a sort that in HSE06 is almost never as stable as charge +1, except in Ga-rich films with no In.", "LAK": 2.05, "HSE06": 1.96}, {"member": "cell 2, site 142, O 95 (GaZn2)", "note": "Its form is shallow in r²SCAN, and may ionise in a larger cell. Its form leaves a lasting rearrangement of the film. Its form is of a sort that in HSE06 is almost never as stable as charge +1, except in Ga-rich films with no In.", "r²SCAN": 1.36, "LAK": 1.49, "HSE06": 1.37}, {"member": "cell 2, site 72, O 85 (GaZn)", "note": "Its form is shallow in r²SCAN, and may ionise in a larger cell. Its form leaves a lasting rearrangement of the film. Its form lies over another that a wider search found at its site. Its form is of a sort that in HSE06 is almost never as stable as charge +1, except in Ga-rich films with no In.", "r²SCAN": 0.81, "LAK": 0.92, "HSE06": 0.78}, {"member": "cell 2, site 83, O 117 (Zn3)", "note": "Its form is shallow in r²SCAN, and may ionise in a larger cell. Its form lies over another that a wider search found at its site. Its form is of a sort that in HSE06 is almost never as stable as charge +1, except in Ga-rich films with no In.", "r²SCAN": 1.52, "LAK": 1.62, "HSE06": 1.52}, {"note": "Its form is shallow in r²SCAN, and may ionise in a larger cell. Its form is of a sort that in HSE06 is almost never as stable as charge +1, except in Ga-rich films with no In.", "r²SCAN": 0.66, "HSE06": 0.62}, {"member": "cell 3, site 146, O 93 (Zn3)", "note": "Its form is shallow in r²SCAN, and may ionise in a larger cell. Its form is of a sort that in HSE06 is almost never as stable as charge +1, except in Ga-rich films with no In.", "r²SCAN": 0.74, "LAK": 0.84}, {"member": "cell 3, site 84, O 92 (GaZn2)", "note": "Its form leaves a lasting rearrangement of the film. Its form is of a sort that in HSE06 is almost never as stable as charge +1, except in Ga-rich films with no In.", "r²SCAN": 1.83, "LAK": 1.95}, {"member": "cell 3, site 90, O 118 (Zn3)", "note": "Its form is shallow in r²SCAN, and may ionise in a larger cell. Its form leaves a lasting rearrangement of the film. Its form is of a sort that in HSE06 is almost never as stable as charge +1, except in Ga-rich films with no In.", "r²SCAN": 0.64, "LAK": 0.74, "HSE06": 0.59}, {"note": "Its form leaves a lasting rearrangement of the film. Its form is of a sort that in HSE06 is almost never as stable as charge +1, except in Ga-rich films with no In.", "r²SCAN": 0.55, "LAK": 0.68, "HSE06": 0.55}, {"note": "Its form leaves a lasting rearrangement of the film. Its form is of a sort that in HSE06 is almost never as stable as charge +1, except in Ga-rich films with no In.", "r²SCAN": 0.99, "LAK": 1.11, "HSE06": 1.01}, {"member": "cell 4, site 143, O 139 (Zn3)", "note": "Its form is shallow in r²SCAN, and may ionise in a larger cell. Its form leaves a lasting rearrangement of the film. Its form is of a sort that in HSE06 is almost never as stable as charge +1, except in Ga-rich films with no In.", "r²SCAN": 0.69, "HSE06": 0.66}, {"note": "Its form leaves a lasting rearrangement of the film. Its form is of a sort that in HSE06 is almost never as stable as charge +1, except in Ga-rich films with no In.", "r²SCAN": 1.44, "LAK": 1.57, "HSE06": 1.5}, {"note": "Its form is shallow in r²SCAN, and may ionise in a larger cell. Its form lies over another that a wider search found at its site. Its form is of a sort that in HSE06 is almost never as stable as charge +1, except in Ga-rich films with no In.", "r²SCAN": 1.11, "LAK": 1.24, "HSE06": 1.13}, {"note": "Its form is shallow in r²SCAN, and may ionise in a larger cell. Its form leaves a lasting rearrangement of the film. Its form is of a sort that in HSE06 is almost never as stable as charge +1, except in Ga-rich films with no In.", "r²SCAN": 1.08, "LAK": 1.23, "HSE06": 1.08}, {"member": "cell 5, site 117, O 79 (Zn3)", "note": "Its form leaves a lasting rearrangement of the film. Its form is of a sort that in HSE06 is almost never as stable as charge +1, except in Ga-rich films with no In.", "r²SCAN": 0.65, "HSE06": 0.64}, {"member": "cell 5, site 128, O 87 (Zn3)", "note": "Its form leaves a lasting rearrangement of the film. Its form is of a sort that in HSE06 is almost never as stable as charge +1, except in Ga-rich films with no In.", "r²SCAN": 1.41, "LAK": 1.52, "HSE06": 1.42}, {"note": "Its form is shallow in r²SCAN, and may ionise in a larger cell. Its form is of a sort that in HSE06 is almost never as stable as charge +1, except in Ga-rich films with no In.", "r²SCAN": 1.13, "LAK": 1.22, "HSE06": 1.1}, {"note": "Its form leaves a lasting rearrangement of the film. Its form is of a sort that in HSE06 is almost never as stable as charge +1, except in Ga-rich films with no In."}, {"note": "Its form is shallow in r²SCAN, and may ionise in a larger cell. Its form is of a sort that in HSE06 is almost never as stable as charge +1, except in Ga-rich films with no In.", "r²SCAN": 0.95, "LAK": 1.07, "HSE06": 0.92}, {"member": "cell 6, site 72, O 89 (GaZn)", "note": "Its form lies over another that a wider search found at its site. Its form is of a sort that in HSE06 is almost never as stable as charge +1, except in Ga-rich films with no In.", "r²SCAN": 1.01, "LAK": 1.15, "HSE06": 1.02}, {"member": "cell 6, site 72, from a search of the whole cell, O 145 (Zn3)", "note": "Its form leaves a lasting rearrangement of the film. Its form is of a sort that in HSE06 is almost never as stable as charge +1, except in Ga-rich films with no In.", "r²SCAN": 1.63, "LAK": 1.76, "HSE06": 1.67}, {"member": "cell 6, site 91, O 91 (Zn3)", "note": "Its form leaves a lasting rearrangement of the film. Its form is of a sort that in HSE06 is almost never as stable as charge +1, except in Ga-rich films with no In.", "r²SCAN": 0.89, "LAK": 1.02, "HSE06": 0.88}, {"note": "Its form leaves a lasting rearrangement of the film. Its form is of a sort that in HSE06 is almost never as stable as charge +1, except in Ga-rich films with no In."}, {"note": "Its form is shallow in r²SCAN, and may ionise in a larger cell. Its form leaves a lasting rearrangement of the film. Its form is of a sort that in HSE06 is almost never as stable as charge +1, except in Ga-rich films with no In.", "r²SCAN": 1.05, "LAK": 1.16, "HSE06": 1.01}, {"member": "cell 7, site 131, O 133 (GaZn)", "note": "Its form is of a sort that in HSE06 is almost never as stable as charge +1, except in Ga-rich films with no In.", "r²SCAN": 1.0, "LAK": 1.16, "HSE06": 1.04}, {"note": "Its form is shallow in r²SCAN, and may ionise in a larger cell. Its form leaves a lasting rearrangement of the film. Its form is of a sort that in HSE06 is almost never as stable as charge +1, except in Ga-rich films with no In.", "r²SCAN": 1.76, "LAK": 1.88, "HSE06": 1.78}]}, {"quantity": "the O 1s shift of a hydroxyl's O at charge +1, with the hole, in eV", "methods_and_checks": ["Plane-wave PAW DFT in VASP 6.6.1, with the potentials In_d, Ga_d_GW, Zn, O and H, at 450 eV, in a periodic amorphous cell of about 72 metal atoms, made self-consistent at the one k-point (¼, ¼, ¼). Each run begins with a rough one in PBEsol, which in a charged cell gives a BRMIX warning, as it starts from neutral atoms. Every run is a single point at a structure that r²SCAN relaxed in our DFT code, in a cell that a learned potential had quenched. A defect's structure is a minimum from a search about one site. It needn't be the lowest there, nor its charge the stable one. Its O are matched to the perfect film's by the least movement, which also names any vacant site, and a distance from the defect is from the nearest of that site and its H. r²SCAN and LAK are meta-GGAs, and HSE06 is a screened hybrid. A shift is a core electron's binding energy, as XPS sees it, less its element's mean in the perfect cell. An initial-state shift has no hole, and is that of the depth of r²SCAN's 1s level, for the metals too. A shift with the hole comes from the cost in total energy of taking an electron from one atom's O 1s, In 3d, Ga 2p or Zn 2p shell and out of the cell, while the valence electrons relax, without spin, and the atoms and the other core electrons are held. That cost less the 1s level's depth is set against its mean over eight O, or two atoms of that metal, drawn at random from the perfect cell, and the difference is added to the initial-state shift. A defect's cell is aligned with the perfect one on the levels of the half of the atoms that lie furthest from the defect. The atoms described are any hydroxyl's O, the nearest metal to any H on metal and, where electrons are trapped, the nearby metal or pair of metals whose spheres gain most s electrons in r²SCAN. Beside an H, those must also match the metals that hold the electrons in our DFT code. If that leaves no O or no metal, the most changed one is added, which is that within 4 Å whose 1s level the defect moves most, up or down. An initial-state shift can have the wrong sign beside a defect: in our first 450 or so defects, r²SCAN's hole added 0.4 to 1.0 eV at a hydroxyl, and took 0.3 to 1.0 eV from a metal with trapped electrons, 0.2 ± 0.1 from a hydride's metal and 0.1 ± 0.2 from an O beside a vacancy. The few drawn atoms leave the zero of the shifts with a hole unsure by about 0.04 eV, or 8% of a shift of 0.5 eV. In five defects' cells, a cutoff of 600 eV or four k-points moved r²SCAN's shifts by at most 0.01 eV, or 2% of their mean size. Between gases, such shifts were within about 5% of those of PySCF with all electrons, though each metal had only two or three gases. No larger cell was tried, and no second code has repeated a film. Against hydroxyls' measured O 1s shifts in eight crystalline hydroxides and oxyhydroxides, r²SCAN's were 14% (0.16 eV) off on average, mostly too small, which passes our bar of 25%. LAK's and HSE06's were 12% off. In amorphous InGaZnO₄, ZnGa₂O₄ and ZnAl₂O₄, seven separations of O 1s from a metal's line, less the same in that metal's own oxide, were 92% (0.23 eV) off in r²SCAN, which misses that bar, though the sources themselves scatter by 0.1 to 0.3 eV. The shifts of metal–metal bonds in GaSe and InSe had the right sign and were 33% too small, but are too few for a test. No shift at a vacancy or a hydride was checked."], "members": [{"member": "cell 1, site 107, O 149 (Zn3)", "LAK": 2.0, "HSE06": 1.9}, {"note": "Its form leaves a lasting rearrangement of the film.", "r²SCAN": 1.6, "LAK": 1.72, "HSE06": 1.65}, {"member": "cell 1, site 76, O 145 (Zn3)", "note": "Its form leaves a lasting rearrangement of the film.", "r²SCAN": 1.59, "LAK": 1.69, "HSE06": 1.62}, {"member": "cell 1, site 86, O 82 (Zn3)", "r²SCAN": 1.47, "LAK": 1.62, "HSE06": 1.49}, {"r²SCAN": 2.06, "LAK": 2.2, "HSE06": 2.1}, {"member": "cell 2, site 142, O 103 (Zn3)", "note": "Its form leaves a lasting rearrangement of the film.", "r²SCAN": 1.29, "LAK": 1.42, "HSE06": 1.29}, {"member": "cell 2, site 72, O 123 (Zn3)", "r²SCAN": 1.66, "HSE06": 1.69}, {"member": "cell 2, site 83, O 89 (GaZn)", "r²SCAN": 1.07, "LAK": 1.2, "HSE06": 1.07}, {"note": "Its form leaves a lasting rearrangement of the film.", "r²SCAN": 1.6, "LAK": 1.69, "HSE06": 1.64}, {"member": "cell 3, site 146, O 146 (Zn3)", "note": "Its form leaves a lasting rearrangement of the film.", "r²SCAN": 1.58, "LAK": 1.75, "HSE06": 1.6}, {"member": "cell 3, site 84, O 92 (GaZn2)", "LAK": 2.37, "HSE06": 2.3}, {"member": "cell 3, site 90, O 90 (Zn3)", "note": "Its form leaves a lasting rearrangement of the film.", "r²SCAN": 0.54, "LAK": 0.62, "HSE06": 0.5}, {"note": "Its form lies over another that a wider search found at its site."}, {"r²SCAN": 1.08, "LAK": 1.17, "HSE06": 1.08}, {"member": "cell 4, site 143, O 134 (Zn3)", "r²SCAN": 1.83, "LAK": 1.99}, {"member": "cell 4, site 96, O 128 (Zn3)", "r²SCAN": 1.29, "HSE06": 1.3}, {"r²SCAN": 1.49, "LAK": 1.65}, {"r²SCAN": 1.13, "LAK": 1.28, "HSE06": 1.14}, {"member": "cell 5, site 128, O 87 (Zn3)", "r²SCAN": 1.56, "LAK": 1.67, "HSE06": 1.6}, {"r²SCAN": 1.11, "LAK": 1.2, "HSE06": 1.12}, {"note": "Its form leaves a lasting rearrangement of the film.", "r²SCAN": 1.18, "LAK": 1.3, "HSE06": 1.2}, {"note": "Its form leaves a lasting rearrangement of the film."}, {"member": "cell 6, site 72, O 145 (Zn2)", "note": "Its form lies over another that a wider search found at its site.", "r²SCAN": 1.34, "LAK": 1.5, "HSE06": 1.37}, {"member": "cell 6, site 91, O 91 (Zn2)", "note": "Its form leaves a lasting rearrangement of the film.", "r²SCAN": 1.06, "LAK": 1.2, "HSE06": 1.07}, {"r²SCAN": 0.79, "LAK": 0.95, "HSE06": 0.81}, {"member": "cell 7, site 131, O 143 (Zn3)", "note": "Its form leaves a lasting rearrangement of the film.", "r²SCAN": 1.42, "HSE06": 1.46}]}, {"quantity": "the Zn 2p shift of a metal with a share of the trapped electrons at charge −1 (with two electrons trapped on metals), with the hole, in eV", "methods_and_checks": ["Plane-wave PAW DFT in VASP 6.6.1, with the potentials In_d, Ga_d_GW, Zn, O and H, at 450 eV, in a periodic amorphous cell of about 72 metal atoms, made self-consistent at the one k-point (¼, ¼, ¼). Each run begins with a rough one in PBEsol, which in a charged cell gives a BRMIX warning, as it starts from neutral atoms. Every run is a single point at a structure that r²SCAN relaxed in our DFT code, in a cell that a learned potential had quenched. A defect's structure is a minimum from a search about one site. It needn't be the lowest there, nor its charge the stable one. Its O are matched to the perfect film's by the least movement, which also names any vacant site, and a distance from the defect is from the nearest of that site and its H. r²SCAN and LAK are meta-GGAs, and HSE06 is a screened hybrid. A shift is a core electron's binding energy, as XPS sees it, less its element's mean in the perfect cell. An initial-state shift has no hole, and is that of the depth of r²SCAN's 1s level, for the metals too. A shift with the hole comes from the cost in total energy of taking an electron from one atom's O 1s, In 3d, Ga 2p or Zn 2p shell and out of the cell, while the valence electrons relax, without spin, and the atoms and the other core electrons are held. That cost less the 1s level's depth is set against its mean over eight O, or two atoms of that metal, drawn at random from the perfect cell, and the difference is added to the initial-state shift. A defect's cell is aligned with the perfect one on the levels of the half of the atoms that lie furthest from the defect. The atoms described are any hydroxyl's O, the nearest metal to any H on metal and, where electrons are trapped, the nearby metal or pair of metals whose spheres gain most s electrons in r²SCAN. Beside an H, those must also match the metals that hold the electrons in our DFT code. If that leaves no O or no metal, the most changed one is added, which is that within 4 Å whose 1s level the defect moves most, up or down. An initial-state shift can have the wrong sign beside a defect: in our first 450 or so defects, r²SCAN's hole added 0.4 to 1.0 eV at a hydroxyl, and took 0.3 to 1.0 eV from a metal with trapped electrons, 0.2 ± 0.1 from a hydride's metal and 0.1 ± 0.2 from an O beside a vacancy. The few drawn atoms leave the zero of the shifts with a hole unsure by about 0.04 eV, or 8% of a shift of 0.5 eV. In five defects' cells, a cutoff of 600 eV or four k-points moved r²SCAN's shifts by at most 0.01 eV, or 2% of their mean size. Between gases, such shifts were within about 5% of those of PySCF with all electrons, though each metal had only two or three gases. No larger cell was tried, and no second code has repeated a film. Against hydroxyls' measured O 1s shifts in eight crystalline hydroxides and oxyhydroxides, r²SCAN's were 14% (0.16 eV) off on average, mostly too small, which passes our bar of 25%. LAK's and HSE06's were 12% off. In amorphous InGaZnO₄, ZnGa₂O₄ and ZnAl₂O₄, seven separations of O 1s from a metal's line, less the same in that metal's own oxide, were 92% (0.23 eV) off in r²SCAN, which misses that bar, though the sources themselves scatter by 0.1 to 0.3 eV. The shifts of metal–metal bonds in GaSe and InSe had the right sign and were 33% too small, but are too few for a test. No shift at a vacancy or a hydride was checked."], "members": [{"member": "cell 1, site 107, Zn 18 (3 O)", "note": "Its form leaves a lasting rearrangement of the film. Its form is of a sort that in HSE06 is almost never as stable as charge +1, except in Ga-rich films with no In.", "r²SCAN": -0.09}, {"member": "cell 1, site 107, Zn 50 (2 O)", "note": "Its form leaves a lasting rearrangement of the film. Its form is of a sort that in HSE06 is almost never as stable as charge +1, except in Ga-rich films with no In.", "r²SCAN": 0.2, "LAK": 0.18, "HSE06": 0.09}, {"note": "Its form leaves a lasting rearrangement of the film. Its form lies over another that a wider search found at its site. Its form is of a sort that in HSE06 is almost never as stable as charge +1, except in Ga-rich films with no In.", "LAK": -0.17}, {"member": "cell 1, site 76, Zn 16 (2 O)", "note": "Its form is shallow in r²SCAN, and may ionise in a larger cell. Its form leaves a lasting rearrangement of the film. Its form lies over another that a wider search found at its site. Its form is of a sort that in HSE06 is almost never as stable as charge +1, except in Ga-rich films with no In.", "LAK": 0.19, "HSE06": 0.15}, {"member": "cell 1, site 76, Zn 27 (3 O)", "note": "Its form is shallow in r²SCAN, and may ionise in a larger cell. Its form leaves a lasting rearrangement of the film. Its form lies over another that a wider search found at its site. Its form is of a sort that in HSE06 is almost never as stable as charge +1, except in Ga-rich films with no In.", "r²SCAN": -0.09, "HSE06": -0.19}, {"member": "cell 1, site 86, Zn 20 (3 O)", "note": "Its form is of a sort that in HSE06 is almost never as stable as charge +1, except in Ga-rich films with no In.", "r²SCAN": -0.42, "LAK": -0.51, "HSE06": -0.54}, {"member": "cell 2, site 108, Zn 13 (2 O)", "note": "Its form leaves a lasting rearrangement of the film. Its form is of a sort that in HSE06 is almost never as stable as charge +1, except in Ga-rich films with no In.", "r²SCAN": 0.24}, {"member": "cell 2, site 108, Zn 53 (3 O)", "note": "Its form leaves a lasting rearrangement of the film. Its form is of a sort that in HSE06 is almost never as stable as charge +1, except in Ga-rich films with no In.", "r²SCAN": -0.3, "LAK": -0.33, "HSE06": -0.45}, {"member": "cell 2, site 142, Zn 60 (3 O)", "note": "Its form is shallow in r²SCAN, and may ionise in a larger cell. Its form leaves a lasting rearrangement of the film. Its form is of a sort that in HSE06 is almost never as stable as charge +1, except in Ga-rich films with no In.", "LAK": -0.2, "HSE06": -0.29}, {"member": "cell 2, site 142, Zn 70 (3 O)", "note": "Its form is shallow in r²SCAN, and may ionise in a larger cell. Its form leaves a lasting rearrangement of the film. Its form is of a sort that in HSE06 is almost never as stable as charge +1, except in Ga-rich films with no In.", "r²SCAN": -0.07, "LAK": -0.08, "HSE06": -0.19}, {"member": "cell 2, site 72, Zn 35 (3 O)", "note": "Its form is shallow in r²SCAN, and may ionise in a larger cell. Its form leaves a lasting rearrangement of the film. Its form lies over another that a wider search found at its site. Its form is of a sort that in HSE06 is almost never as stable as charge +1, except in Ga-rich films with no In.", "LAK": -0.24}, {"member": "cell 2, site 83, Zn 25 (3 O)", "note": "Its form is shallow in r²SCAN, and may ionise in a larger cell. Its form lies over another that a wider search found at its site. Its form is of a sort that in HSE06 is almost never as stable as charge +1, except in Ga-rich films with no In.", "r²SCAN": -0.86, "LAK": -0.9, "HSE06": -1.08}, {"member": "cell 3, site 119, Zn 42 (3 O)", "note": "Its form is shallow in r²SCAN, and may ionise in a larger cell. Its form is of a sort that in HSE06 is almost never as stable as charge +1, except in Ga-rich films with no In.", "r²SCAN": -0.25, "HSE06": -0.34}, {"member": "cell 3, site 119, Zn 66 (3 O)", "note": "Its form is shallow in r²SCAN, and may ionise in a larger cell. Its form is of a sort that in HSE06 is almost never as stable as charge +1, except in Ga-rich films with no In.", "r²SCAN": -0.36, "HSE06": -0.47}, {"member": "cell 3, site 146, Zn 53 (3 O)", "note": "Its form is shallow in r²SCAN, and may ionise in a larger cell. Its form is of a sort that in HSE06 is almost never as stable as charge +1, except in Ga-rich films with no In.", "r²SCAN": -0.09, "LAK": -0.1, "HSE06": -0.2}, {"member": "cell 3, site 84, Zn 24 (2 O)", "note": "Its form leaves a lasting rearrangement of the film. Its form is of a sort that in HSE06 is almost never as stable as charge +1, except in Ga-rich films with no In.", "r²SCAN": 0.1, "HSE06": 0.05}, {"member": "cell 3, site 84, Zn 54 (3 O)", "note": "Its form leaves a lasting rearrangement of the film. Its form is of a sort that in HSE06 is almost never as stable as charge +1, except in Ga-rich films with no In.", "r²SCAN": -0.09, "LAK": -0.07}, {"member": "cell 3, site 90, Zn 22 (3 O)", "note": "Its form is shallow in r²SCAN, and may ionise in a larger cell. Its form leaves a lasting rearrangement of the film. Its form is of a sort that in HSE06 is almost never as stable as charge +1, except in Ga-rich films with no In.", "LAK": -0.6, "HSE06": -0.68}, {"note": "Its form leaves a lasting rearrangement of the film. Its form is of a sort that in HSE06 is almost never as stable as charge +1, except in Ga-rich films with no In.", "r²SCAN": 0.26, "LAK": 0.24, "HSE06": 0.2}, {"member": "cell 4, site 143, Zn 68 (2 O)", "note": "Its form is shallow in r²SCAN, and may ionise in a larger cell. Its form leaves a lasting rearrangement of the film. Its form is of a sort that in HSE06 is almost never as stable as charge +1, except in Ga-rich films with no In.", "LAK": 0.07, "HSE06": 0.02}, {"note": "Its form is shallow in r²SCAN, and may ionise in a larger cell. Its form lies over another that a wider search found at its site. Its form is of a sort that in HSE06 is almost never as stable as charge +1, except in Ga-rich films with no In.", "r²SCAN": -0.2, "LAK": -0.27, "HSE06": -0.27}, {"note": "Its form is shallow in r²SCAN, and may ionise in a larger cell. Its form lies over another that a wider search found at its site. Its form is of a sort that in HSE06 is almost never as stable as charge +1, except in Ga-rich films with no In.", "LAK": -0.18}, {"note": "Its form is shallow in r²SCAN, and may ionise in a larger cell. Its form leaves a lasting rearrangement of the film. Its form is of a sort that in HSE06 is almost never as stable as charge +1, except in Ga-rich films with no In.", "r²SCAN": -0.32, "LAK": -0.38, "HSE06": -0.42}, {"note": "Its form is shallow in r²SCAN, and may ionise in a larger cell. Its form leaves a lasting rearrangement of the film. Its form is of a sort that in HSE06 is almost never as stable as charge +1, except in Ga-rich films with no In.", "LAK": 0.08, "HSE06": 0.03}, {"member": "cell 5, site 117, Zn 44 (3 O)", "note": "Its form leaves a lasting rearrangement of the film. Its form is of a sort that in HSE06 is almost never as stable as charge +1, except in Ga-rich films with no In.", "r²SCAN": 0.08, "LAK": 0.06, "HSE06": 0.02}, {"member": "cell 5, site 128, Zn 18 (3 O)", "note": "Its form leaves a lasting rearrangement of the film. Its form is of a sort that in HSE06 is almost never as stable as charge +1, except in Ga-rich films with no In.", "HSE06": 0.17}, {"member": "cell 5, site 81, Zn 36 (2 O)", "note": "Its form is shallow in r²SCAN, and may ionise in a larger cell. Its form is of a sort that in HSE06 is almost never as stable as charge +1, except in Ga-rich films with no In.", "r²SCAN": -0.45, "HSE06": -0.56}, {"member": "cell 5, site 81, Zn 51 (3 O)", "note": "Its form is shallow in r²SCAN, and may ionise in a larger cell. Its form is of a sort that in HSE06 is almost never as stable as charge +1, except in Ga-rich films with no In.", "LAK": -0.57, "HSE06": -0.64}, {"note": "Its form leaves a lasting rearrangement of the film. Its form is of a sort that in HSE06 is almost never as stable as charge +1, except in Ga-rich films with no In."}, {"note": "Its form is shallow in r²SCAN, and may ionise in a larger cell. Its form is of a sort that in HSE06 is almost never as stable as charge +1, except in Ga-rich films with no In.", "r²SCAN": -0.32, "LAK": -0.34, "HSE06": -0.46}, {"note": "Its form is shallow in r²SCAN, and may ionise in a larger cell. Its form is of a sort that in HSE06 is almost never as stable as charge +1, except in Ga-rich films with no In.", "LAK": -0.67}, {"member": "cell 6, site 72, Zn 31 (3 O)", "note": "Its form lies over another that a wider search found at its site. Its form is of a sort that in HSE06 is almost never as stable as charge +1, except in Ga-rich films with no In.", "r²SCAN": 0.01, "LAK": -0.01, "HSE06": -0.05}, {"member": "cell 6, site 72, Zn 44 (3 O)", "note": "Its form lies over another that a wider search found at its site. Its form is of a sort that in HSE06 is almost never as stable as charge +1, except in Ga-rich films with no In.", "r²SCAN": 0.01, "LAK": -0.04, "HSE06": -0.09}, {"member": "cell 6, site 72, from a search of the whole cell, Zn 31 (3 O)", "note": "Its form leaves a lasting rearrangement of the film. Its form is of a sort that in HSE06 is almost never as stable as charge +1, except in Ga-rich films with no In.", "r²SCAN": 0.62, "LAK": 0.64}, {"member": "cell 6, site 72, from a search of the whole cell, Zn 44 (3 O)", "note": "Its form leaves a lasting rearrangement of the film. Its form is of a sort that in HSE06 is almost never as stable as charge +1, except in Ga-rich films with no In.", "r²SCAN": 0.24, "LAK": 0.2, "HSE06": 0.17}, {"member": "cell 6, site 91, Zn 19 (3 O)", "note": "Its form leaves a lasting rearrangement of the film. Its form is of a sort that in HSE06 is almost never as stable as charge +1, except in Ga-rich films with no In.", "HSE06": 0.05}, {"member": "cell 6, site 91, Zn 44 (3 O)", "note": "Its form leaves a lasting rearrangement of the film. Its form is of a sort that in HSE06 is almost never as stable as charge +1, except in Ga-rich films with no In.", "HSE06": 0.15}, {"note": "Its form leaves a lasting rearrangement of the film. Its form is of a sort that in HSE06 is almost never as stable as charge +1, except in Ga-rich films with no In.", "r²SCAN": -0.05}, {"note": "Its form is shallow in r²SCAN, and may ionise in a larger cell. Its form leaves a lasting rearrangement of the film. Its form is of a sort that in HSE06 is almost never as stable as charge +1, except in Ga-rich films with no In.", "LAK": -0.41, "HSE06": -0.53}, {"note": "Its form is shallow in r²SCAN, and may ionise in a larger cell. Its form leaves a lasting rearrangement of the film. Its form is of a sort that in HSE06 is almost never as stable as charge +1, except in Ga-rich films with no In.", "r²SCAN": -0.59, "LAK": -0.66, "HSE06": -0.79}, {"note": "Its form is shallow in r²SCAN, and may ionise in a larger cell. Its form leaves a lasting rearrangement of the film. Its form is of a sort that in HSE06 is almost never as stable as charge +1, except in Ga-rich films with no In.", "r²SCAN": -0.57, "LAK": -0.66, "HSE06": -0.7}, {"note": "Its form is shallow in r²SCAN, and may ionise in a larger cell. Its form leaves a lasting rearrangement of the film. Its form is of a sort that in HSE06 is almost never as stable as charge +1, except in Ga-rich films with no In.", "LAK": -0.71}]}, {"quantity": "the Zn 2p shift of the most changed metal within 4 Å at charge +1, with the hole, in eV", "methods_and_checks": ["Plane-wave PAW DFT in VASP 6.6.1, with the potentials In_d, Ga_d_GW, Zn, O and H, at 450 eV, in a periodic amorphous cell of about 72 metal atoms, made self-consistent at the one k-point (¼, ¼, ¼). Each run begins with a rough one in PBEsol, which in a charged cell gives a BRMIX warning, as it starts from neutral atoms. Every run is a single point at a structure that r²SCAN relaxed in our DFT code, in a cell that a learned potential had quenched. A defect's structure is a minimum from a search about one site. It needn't be the lowest there, nor its charge the stable one. Its O are matched to the perfect film's by the least movement, which also names any vacant site, and a distance from the defect is from the nearest of that site and its H. r²SCAN and LAK are meta-GGAs, and HSE06 is a screened hybrid. A shift is a core electron's binding energy, as XPS sees it, less its element's mean in the perfect cell. An initial-state shift has no hole, and is that of the depth of r²SCAN's 1s level, for the metals too. A shift with the hole comes from the cost in total energy of taking an electron from one atom's O 1s, In 3d, Ga 2p or Zn 2p shell and out of the cell, while the valence electrons relax, without spin, and the atoms and the other core electrons are held. That cost less the 1s level's depth is set against its mean over eight O, or two atoms of that metal, drawn at random from the perfect cell, and the difference is added to the initial-state shift. A defect's cell is aligned with the perfect one on the levels of the half of the atoms that lie furthest from the defect. The atoms described are any hydroxyl's O, the nearest metal to any H on metal and, where electrons are trapped, the nearby metal or pair of metals whose spheres gain most s electrons in r²SCAN. Beside an H, those must also match the metals that hold the electrons in our DFT code. If that leaves no O or no metal, the most changed one is added, which is that within 4 Å whose 1s level the defect moves most, up or down. An initial-state shift can have the wrong sign beside a defect: in our first 450 or so defects, r²SCAN's hole added 0.4 to 1.0 eV at a hydroxyl, and took 0.3 to 1.0 eV from a metal with trapped electrons, 0.2 ± 0.1 from a hydride's metal and 0.1 ± 0.2 from an O beside a vacancy. The few drawn atoms leave the zero of the shifts with a hole unsure by about 0.04 eV, or 8% of a shift of 0.5 eV. In five defects' cells, a cutoff of 600 eV or four k-points moved r²SCAN's shifts by at most 0.01 eV, or 2% of their mean size. Between gases, such shifts were within about 5% of those of PySCF with all electrons, though each metal had only two or three gases. No larger cell was tried, and no second code has repeated a film. Against hydroxyls' measured O 1s shifts in eight crystalline hydroxides and oxyhydroxides, r²SCAN's were 14% (0.16 eV) off on average, mostly too small, which passes our bar of 25%. LAK's and HSE06's were 12% off. In amorphous InGaZnO₄, ZnGa₂O₄ and ZnAl₂O₄, seven separations of O 1s from a metal's line, less the same in that metal's own oxide, were 92% (0.23 eV) off in r²SCAN, which misses that bar, though the sources themselves scatter by 0.1 to 0.3 eV. The shifts of metal–metal bonds in GaSe and InSe had the right sign and were 33% too small, but are too few for a test. No shift at a vacancy or a hydride was checked."], "members": [{"member": "cell 1, site 107, Zn 18 (4 O)", "r²SCAN": -0.02, "LAK": -0.03, "HSE06": -0.05}, {"member": "cell 1, site 76, Zn 47 (4 O)", "note": "Its form leaves a lasting rearrangement of the film.", "r²SCAN": 0.65, "LAK": 0.69, "HSE06": 0.68}, {"member": "cell 1, site 86, Zn 43 (4 O)", "r²SCAN": 0.32, "LAK": 0.32, "HSE06": 0.31}, {"member": "cell 2, site 108, Zn 48 (4 O)", "r²SCAN": 0.07, "LAK": 0.1, "HSE06": 0.04}, {"member": "cell 2, site 142, Zn 57 (4 O)", "note": "Its form leaves a lasting rearrangement of the film.", "r²SCAN": 0.33, "LAK": 0.38, "HSE06": 0.31}, {"member": "cell 2, site 72, Zn 63 (4 O)", "HSE06": -0.18}, {"member": "cell 3, site 119, Zn 42 (4 O)", "note": "Its form leaves a lasting rearrangement of the film.", "r²SCAN": 0.34, "LAK": 0.4, "HSE06": 0.4}, {"member": "cell 3, site 146, Zn 66 (5 O)", "note": "Its form leaves a lasting rearrangement of the film.", "LAK": -0.42, "HSE06": -0.5}, {"member": "cell 3, site 90, Zn 44 (4 O)", "note": "Its form leaves a lasting rearrangement of the film.", "HSE06": 0.18}, {"LAK": 0.8, "HSE06": 0.77}, {"member": "cell 4, site 143, Zn 27 (4 O)", "LAK": -0.17}, {"member": "cell 4, site 96, Zn 50 (4 O)", "r²SCAN": 0.07, "LAK": 0.08, "HSE06": 0.05}, {"member": "cell 5, site 117, Zn 67 (5 O)", "r²SCAN": 0.1}, {"member": "cell 5, site 128, Zn 17 (3 O)", "r²SCAN": 0.86, "LAK": 0.89, "HSE06": 0.93}, {"member": "cell 5, site 81, Zn 36 (4 O)", "r²SCAN": 0.44, "LAK": 0.47, "HSE06": 0.46}, {"note": "Its form leaves a lasting rearrangement of the film.", "r²SCAN": -0.05, "LAK": -0.08, "HSE06": -0.06}, {"note": "Its form leaves a lasting rearrangement of the film.", "r²SCAN": -0.06, "LAK": -0.07, "HSE06": -0.08}, {"member": "cell 6, site 72, Zn 23 (4 O)", "note": "Its form lies over another that a wider search found at its site.", "r²SCAN": 0.25, "HSE06": 0.27}, {"r²SCAN": -0.33, "LAK": -0.38, "HSE06": -0.38}, {"member": "cell 7, site 131, Zn 15 (3 O)", "note": "Its form leaves a lasting rearrangement of the film.", "LAK": 0.74, "HSE06": 0.83}]}, {"quantity": "the Zn 2p shift of the nearest metal to an H on metal at charge −1, with the hole, in eV", "methods_and_checks": ["Plane-wave PAW DFT in VASP 6.6.1, with the potentials In_d, Ga_d_GW, Zn, O and H, at 450 eV, in a periodic amorphous cell of about 72 metal atoms, made self-consistent at the one k-point (¼, ¼, ¼). Each run begins with a rough one in PBEsol, which in a charged cell gives a BRMIX warning, as it starts from neutral atoms. Every run is a single point at a structure that r²SCAN relaxed in our DFT code, in a cell that a learned potential had quenched. A defect's structure is a minimum from a search about one site. It needn't be the lowest there, nor its charge the stable one. Its O are matched to the perfect film's by the least movement, which also names any vacant site, and a distance from the defect is from the nearest of that site and its H. r²SCAN and LAK are meta-GGAs, and HSE06 is a screened hybrid. A shift is a core electron's binding energy, as XPS sees it, less its element's mean in the perfect cell. An initial-state shift has no hole, and is that of the depth of r²SCAN's 1s level, for the metals too. A shift with the hole comes from the cost in total energy of taking an electron from one atom's O 1s, In 3d, Ga 2p or Zn 2p shell and out of the cell, while the valence electrons relax, without spin, and the atoms and the other core electrons are held. That cost less the 1s level's depth is set against its mean over eight O, or two atoms of that metal, drawn at random from the perfect cell, and the difference is added to the initial-state shift. A defect's cell is aligned with the perfect one on the levels of the half of the atoms that lie furthest from the defect. The atoms described are any hydroxyl's O, the nearest metal to any H on metal and, where electrons are trapped, the nearby metal or pair of metals whose spheres gain most s electrons in r²SCAN. Beside an H, those must also match the metals that hold the electrons in our DFT code. If that leaves no O or no metal, the most changed one is added, which is that within 4 Å whose 1s level the defect moves most, up or down. An initial-state shift can have the wrong sign beside a defect: in our first 450 or so defects, r²SCAN's hole added 0.4 to 1.0 eV at a hydroxyl, and took 0.3 to 1.0 eV from a metal with trapped electrons, 0.2 ± 0.1 from a hydride's metal and 0.1 ± 0.2 from an O beside a vacancy. The few drawn atoms leave the zero of the shifts with a hole unsure by about 0.04 eV, or 8% of a shift of 0.5 eV. In five defects' cells, a cutoff of 600 eV or four k-points moved r²SCAN's shifts by at most 0.01 eV, or 2% of their mean size. Between gases, such shifts were within about 5% of those of PySCF with all electrons, though each metal had only two or three gases. No larger cell was tried, and no second code has repeated a film. Against hydroxyls' measured O 1s shifts in eight crystalline hydroxides and oxyhydroxides, r²SCAN's were 14% (0.16 eV) off on average, mostly too small, which passes our bar of 25%. LAK's and HSE06's were 12% off. In amorphous InGaZnO₄, ZnGa₂O₄ and ZnAl₂O₄, seven separations of O 1s from a metal's line, less the same in that metal's own oxide, were 92% (0.23 eV) off in r²SCAN, which misses that bar, though the sources themselves scatter by 0.1 to 0.3 eV. The shifts of metal–metal bonds in GaSe and InSe had the right sign and were 33% too small, but are too few for a test. No shift at a vacancy or a hydride was checked."], "members": [{"member": "cell 1, site 107, Zn 50 (3 O and 1 H)", "note": "Its form leaves a lasting rearrangement of the film. Its form is of a sort that usually isn't the lowest at this charge.", "LAK": 0.49, "HSE06": 0.45}, {"note": "Its form leaves a lasting rearrangement of the film. Its form is of a sort that usually isn't the lowest at this charge.", "r²SCAN": 0.34, "LAK": 0.32, "HSE06": 0.3}, {"member": "cell 1, site 76, Zn 45 (3 O and 1 H)", "note": "Its form is of a sort that usually isn't the lowest at this charge.", "r²SCAN": 0.37, "LAK": 0.34, "HSE06": 0.33}, {"member": "cell 1, site 86, Zn 52 (3 O and 1 H)", "note": "Its form is of a sort that usually isn't the lowest at this charge.", "r²SCAN": 0.03, "LAK": 0.03, "HSE06": -0.04}, {"member": "cell 2, site 108, Zn 68 (3 O and 1 H)", "note": "Its form is of a sort that usually isn't the lowest at this charge.", "r²SCAN": -0.1, "HSE06": -0.15}, {"member": "cell 2, site 142, Zn 65 (3 O and 1 H)", "note": "Its form is of a sort that usually isn't the lowest at this charge.", "HSE06": 0.07}, {"member": "cell 2, site 83, Zn 37 (3 O and 1 H)", "note": "Its form is of a sort that usually isn't the lowest at this charge."}, {"member": "cell 3, site 119, Zn 24 (3 O and 1 H)", "note": "Its form is of a sort that usually isn't the lowest at this charge.", "LAK": -0.1}, {"member": "cell 3, site 146, Zn 50 (4 O and 1 H)", "note": "Its form is of a sort that usually isn't the lowest at this charge.", "r²SCAN": -0.49, "LAK": -0.46}, {"member": "cell 3, site 90, Zn 14 (3 O and 1 H)", "note": "Its form is of a sort that usually isn't the lowest at this charge.", "r²SCAN": -0.01, "LAK": -0.01, "HSE06": -0.01}, {"note": "Its form is of a sort that usually isn't the lowest at this charge.", "LAK": 0.33}, {"note": "Its form leaves a lasting rearrangement of the film. Its form is of a sort that usually isn't the lowest at this charge.", "r²SCAN": -0.36, "LAK": -0.43, "HSE06": -0.42}, {"member": "cell 4, site 143, Zn 33 (3 O and 1 H)", "note": "Its form leaves a lasting rearrangement of the film. Its form is of a sort that usually isn't the lowest at this charge.", "r²SCAN": 0.03, "LAK": -0.05, "HSE06": -0.01}, {"member": "cell 4, site 96, Zn 54 (3 O and 1 H)", "note": "Its form is of a sort that usually isn't the lowest at this charge.", "HSE06": 0.17}, {"note": "Its form is of a sort that usually isn't the lowest at this charge.", "r²SCAN": -0.17, "HSE06": -0.19}, {"member": "cell 5, site 117, Zn 56 (4 O and 1 H)", "note": "Its form is of a sort that usually isn't the lowest at this charge.", "r²SCAN": -0.31, "LAK": -0.32, "HSE06": -0.36}, {"member": "cell 5, site 128, Zn 62 (3 O and 1 H)", "note": "Its form leaves a lasting rearrangement of the film. Its form is of a sort that usually isn't the lowest at this charge.", "r²SCAN": 0.37, "HSE06": 0.38}, {"member": "cell 5, site 81, Zn 27 (3 O and 1 H)", "note": "Its form is of a sort that usually isn't the lowest at this charge.", "r²SCAN": 0.17, "LAK": 0.19, "HSE06": 0.15}, {"note": "Its form is of a sort that usually isn't the lowest at this charge.", "r²SCAN": -0.31, "LAK": -0.37, "HSE06": -0.4}, {"note": "Its form leaves a lasting rearrangement of the film. Its form is of a sort that usually isn't the lowest at this charge.", "r²SCAN": 0.01, "LAK": 0.0, "HSE06": -0.05}, {"member": "cell 6, site 72, Zn 62 (3 O and 1 H)", "note": "Its form leaves a lasting rearrangement of the film. Its form is of a sort that usually isn't the lowest at this charge.", "r²SCAN": 0.05, "LAK": 0.06, "HSE06": 0.0}, {"member": "cell 6, site 91, Zn 44 (3 O and 1 H)", "note": "Its form is of a sort that usually isn't the lowest at this charge.", "LAK": -0.26}, {"note": "Its form is of a sort that usually isn't the lowest at this charge.", "r²SCAN": 0.17, "LAK": 0.1, "HSE06": 0.15}, {"note": "Its form leaves a lasting rearrangement of the film. Its form is of a sort that usually isn't the lowest at this charge.", "LAK": 0.04, "HSE06": 0.09}, {"member": "cell 7, site 131, Zn 51 (3 O and 1 H)", "note": "Its form is of a sort that usually isn't the lowest at this charge.", "r²SCAN": 0.04, "LAK": -0.02, "HSE06": 0.04}, {"note": "Its form leaves a lasting rearrangement of the film. Its form is of a sort that usually isn't the lowest at this charge.", "LAK": -0.26, "HSE06": -0.25}]}, {"quantity": "the Ga 2p shift of the most changed metal within 4 Å at charge +1, with the hole, in eV", "methods_and_checks": ["Plane-wave PAW DFT in VASP 6.6.1, with the potentials In_d, Ga_d_GW, Zn, O and H, at 450 eV, in a periodic amorphous cell of about 72 metal atoms, made self-consistent at the one k-point (¼, ¼, ¼). Each run begins with a rough one in PBEsol, which in a charged cell gives a BRMIX warning, as it starts from neutral atoms. Every run is a single point at a structure that r²SCAN relaxed in our DFT code, in a cell that a learned potential had quenched. A defect's structure is a minimum from a search about one site. It needn't be the lowest there, nor its charge the stable one. Its O are matched to the perfect film's by the least movement, which also names any vacant site, and a distance from the defect is from the nearest of that site and its H. r²SCAN and LAK are meta-GGAs, and HSE06 is a screened hybrid. A shift is a core electron's binding energy, as XPS sees it, less its element's mean in the perfect cell. An initial-state shift has no hole, and is that of the depth of r²SCAN's 1s level, for the metals too. A shift with the hole comes from the cost in total energy of taking an electron from one atom's O 1s, In 3d, Ga 2p or Zn 2p shell and out of the cell, while the valence electrons relax, without spin, and the atoms and the other core electrons are held. That cost less the 1s level's depth is set against its mean over eight O, or two atoms of that metal, drawn at random from the perfect cell, and the difference is added to the initial-state shift. A defect's cell is aligned with the perfect one on the levels of the half of the atoms that lie furthest from the defect. The atoms described are any hydroxyl's O, the nearest metal to any H on metal and, where electrons are trapped, the nearby metal or pair of metals whose spheres gain most s electrons in r²SCAN. Beside an H, those must also match the metals that hold the electrons in our DFT code. If that leaves no O or no metal, the most changed one is added, which is that within 4 Å whose 1s level the defect moves most, up or down. An initial-state shift can have the wrong sign beside a defect: in our first 450 or so defects, r²SCAN's hole added 0.4 to 1.0 eV at a hydroxyl, and took 0.3 to 1.0 eV from a metal with trapped electrons, 0.2 ± 0.1 from a hydride's metal and 0.1 ± 0.2 from an O beside a vacancy. The few drawn atoms leave the zero of the shifts with a hole unsure by about 0.04 eV, or 8% of a shift of 0.5 eV. In five defects' cells, a cutoff of 600 eV or four k-points moved r²SCAN's shifts by at most 0.01 eV, or 2% of their mean size. Between gases, such shifts were within about 5% of those of PySCF with all electrons, though each metal had only two or three gases. No larger cell was tried, and no second code has repeated a film. Against hydroxyls' measured O 1s shifts in eight crystalline hydroxides and oxyhydroxides, r²SCAN's were 14% (0.16 eV) off on average, mostly too small, which passes our bar of 25%. LAK's and HSE06's were 12% off. In amorphous InGaZnO₄, ZnGa₂O₄ and ZnAl₂O₄, seven separations of O 1s from a metal's line, less the same in that metal's own oxide, were 92% (0.23 eV) off in r²SCAN, which misses that bar, though the sources themselves scatter by 0.1 to 0.3 eV. The shifts of metal–metal bonds in GaSe and InSe had the right sign and were 33% too small, but are too few for a test. No shift at a vacancy or a hydride was checked."], "members": [{"note": "Its form leaves a lasting rearrangement of the film.", "r²SCAN": -0.18, "LAK": -0.19, "HSE06": -0.19}, {"member": "cell 2, site 83, Ga 9 (4 O)", "r²SCAN": 0.0, "LAK": 0.04, "HSE06": 0.0}, {"member": "cell 3, site 84, Ga 9 (4 O)", "r²SCAN": 0.66, "LAK": 0.66, "HSE06": 0.68}, {"note": "Its form lies over another that a wider search found at its site."}, {"LAK": 0.36, "HSE06": 0.34}, {"member": "cell 6, site 91, Ga 7 (4 O)", "note": "Its form leaves a lasting rearrangement of the film.", "r²SCAN": 0.54, "LAK": 0.57, "HSE06": 0.57}]}, {"quantity": "the Ga 2p shift of a metal with a share of the trapped electrons at charge −1 (with two electrons trapped on metals), with the hole, in eV", "methods_and_checks": ["Plane-wave PAW DFT in VASP 6.6.1, with the potentials In_d, Ga_d_GW, Zn, O and H, at 450 eV, in a periodic amorphous cell of about 72 metal atoms, made self-consistent at the one k-point (¼, ¼, ¼). Each run begins with a rough one in PBEsol, which in a charged cell gives a BRMIX warning, as it starts from neutral atoms. Every run is a single point at a structure that r²SCAN relaxed in our DFT code, in a cell that a learned potential had quenched. A defect's structure is a minimum from a search about one site. It needn't be the lowest there, nor its charge the stable one. Its O are matched to the perfect film's by the least movement, which also names any vacant site, and a distance from the defect is from the nearest of that site and its H. r²SCAN and LAK are meta-GGAs, and HSE06 is a screened hybrid. A shift is a core electron's binding energy, as XPS sees it, less its element's mean in the perfect cell. An initial-state shift has no hole, and is that of the depth of r²SCAN's 1s level, for the metals too. A shift with the hole comes from the cost in total energy of taking an electron from one atom's O 1s, In 3d, Ga 2p or Zn 2p shell and out of the cell, while the valence electrons relax, without spin, and the atoms and the other core electrons are held. That cost less the 1s level's depth is set against its mean over eight O, or two atoms of that metal, drawn at random from the perfect cell, and the difference is added to the initial-state shift. A defect's cell is aligned with the perfect one on the levels of the half of the atoms that lie furthest from the defect. The atoms described are any hydroxyl's O, the nearest metal to any H on metal and, where electrons are trapped, the nearby metal or pair of metals whose spheres gain most s electrons in r²SCAN. Beside an H, those must also match the metals that hold the electrons in our DFT code. If that leaves no O or no metal, the most changed one is added, which is that within 4 Å whose 1s level the defect moves most, up or down. An initial-state shift can have the wrong sign beside a defect: in our first 450 or so defects, r²SCAN's hole added 0.4 to 1.0 eV at a hydroxyl, and took 0.3 to 1.0 eV from a metal with trapped electrons, 0.2 ± 0.1 from a hydride's metal and 0.1 ± 0.2 from an O beside a vacancy. The few drawn atoms leave the zero of the shifts with a hole unsure by about 0.04 eV, or 8% of a shift of 0.5 eV. In five defects' cells, a cutoff of 600 eV or four k-points moved r²SCAN's shifts by at most 0.01 eV, or 2% of their mean size. Between gases, such shifts were within about 5% of those of PySCF with all electrons, though each metal had only two or three gases. No larger cell was tried, and no second code has repeated a film. Against hydroxyls' measured O 1s shifts in eight crystalline hydroxides and oxyhydroxides, r²SCAN's were 14% (0.16 eV) off on average, mostly too small, which passes our bar of 25%. LAK's and HSE06's were 12% off. In amorphous InGaZnO₄, ZnGa₂O₄ and ZnAl₂O₄, seven separations of O 1s from a metal's line, less the same in that metal's own oxide, were 92% (0.23 eV) off in r²SCAN, which misses that bar, though the sources themselves scatter by 0.1 to 0.3 eV. The shifts of metal–metal bonds in GaSe and InSe had the right sign and were 33% too small, but are too few for a test. No shift at a vacancy or a hydride was checked."], "members": [{"note": "Its form leaves a lasting rearrangement of the film. Its form lies over another that a wider search found at its site. Its form is of a sort that in HSE06 is almost never as stable as charge +1, except in Ga-rich films with no In.", "r²SCAN": -1.02, "LAK": -1.06, "HSE06": -1.09}, {"member": "cell 1, site 86, Ga 4 (3 O)", "note": "Its form is of a sort that in HSE06 is almost never as stable as charge +1, except in Ga-rich films with no In.", "r²SCAN": -0.8, "LAK": -0.83, "HSE06": -0.87}, {"member": "cell 2, site 72, Ga 6 (3 O)", "note": "Its form is shallow in r²SCAN, and may ionise in a larger cell. Its form leaves a lasting rearrangement of the film. Its form lies over another that a wider search found at its site. Its form is of a sort that in HSE06 is almost never as stable as charge +1, except in Ga-rich films with no In.", "LAK": -0.62, "HSE06": -0.71}, {"note": "Its form leaves a lasting rearrangement of the film. Its form is of a sort that in HSE06 is almost never as stable as charge +1, except in Ga-rich films with no In.", "r²SCAN": -0.2}, {"member": "cell 4, site 96, Ga 2 (3 O)", "note": "Its form leaves a lasting rearrangement of the film. Its form is of a sort that in HSE06 is almost never as stable as charge +1, except in Ga-rich films with no In.", "r²SCAN": -0.41, "LAK": -0.42, "HSE06": -0.47}, {"member": "cell 5, site 117, Ga 0 (3 O)", "note": "Its form leaves a lasting rearrangement of the film. Its form is of a sort that in HSE06 is almost never as stable as charge +1, except in Ga-rich films with no In.", "LAK": -0.79, "HSE06": -0.83}, {"member": "cell 5, site 128, Ga 1 (3 O)", "note": "Its form leaves a lasting rearrangement of the film. Its form is of a sort that in HSE06 is almost never as stable as charge +1, except in Ga-rich films with no In.", "r²SCAN": -0.3, "LAK": -0.31}, {"note": "Its form leaves a lasting rearrangement of the film. Its form is of a sort that in HSE06 is almost never as stable as charge +1, except in Ga-rich films with no In.", "r²SCAN": -0.2}, {"note": "Its form leaves a lasting rearrangement of the film. Its form is of a sort that in HSE06 is almost never as stable as charge +1, except in Ga-rich films with no In.", "LAK": -0.3}, {"member": "cell 7, site 131, Ga 1 (3 O)", "note": "Its form is of a sort that in HSE06 is almost never as stable as charge +1, except in Ga-rich films with no In.", "r²SCAN": -0.65, "HSE06": -0.73}, {"member": "cell 7, site 131, Ga 5 (3 O)", "note": "Its form is of a sort that in HSE06 is almost never as stable as charge +1, except in Ga-rich films with no In.", "r²SCAN": -0.46, "LAK": -0.51}]}]}